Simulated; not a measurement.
{"material": "P in Ni at 450 K", "family": "solutes at the grain boundaries of a chip's metals", "design": {"metal": "Ni", "solute": "P", "kelvin": 450}, "subject": "A solute's segregation to high-angle grain boundaries of a metal", "method": "The DFT code: r²SCAN with PAW at 420 eV and Gaussian smearing of 0.2 eV, extrapolated to none, with spin where the host is Ni, and a starting spin on solutes that may keep one. One solute lies in a cube of 108 atoms, or at one of three high-angle boundaries in a periodic bicrystal of 88 to 100. The learned potential PET-OMat (or PET-MAD, for O and F in Ni) picks up to four sites at each, and DFT relaxes them. The boundaries' widths, the harmonic vibrations and the thermal expansion come from such a potential. White and Coghlan's isotherm combines the sites. Each energy is corrected, from DFT's stress, for the strain that the cell would release if the grain could swell or the boundary widen. The boundary's stiffness is the potential's.", "check_against_measurements": {"summary": "Fourteen pairs, eleven in Cu or Ni and one each in Al, Pt and Nb, were compared with tracer diffusion, Auger spectra, microanalysis and boundary energies (among them Divinski and co-workers' on Ag, Bi, Ge and Ni in Cu), whose methods can differ by 0.3 eV, and by 0.9 for Fe in Cu. The change between two solutes, which was tested only in Cu and Ni, was 0.28 eV off, against 0.46 for predicting no change (in Cu alone, 0.27 against 0.34), with 17 of 18 large changes in the right direction, and our values were on average 0.2 eV too strong, and up to 0.5, or 0.7 for Co in Nb, a metal that isn't offered because one of our boundaries in it is unsound. The measured values were about 0.6 of ours, so the error grows with the strength, and none stronger than −1.1 eV was checked outside Fe. In Fe, which isn't offered, ten pairs did worse than predicting no change (0.55 against 0.35). Six more pairs, whose measurements are probably only bounds, came out 0.2 to 0.7 eV stronger than those, and nothing checks a solute in Ag, the deepest site or the added volume. The clean boundaries' energies, which the reports print, failed a check against hot metals (0.92 J/m² in Cu, against 0.63).", "properties": {"free energy of segregation to the boundaries": {"bar": "missed, with an error in a change of 0.28 eV on the fourteen pairs that we picked after seeing the measurements and before calculating, which is just at the bar and beats the 0.46 of predicting no change, and of 0.47 eV, with 12 of 18 large changes in the right direction, under the rules as first written, where predicting no change gives 0.39", "least_change_taken_as_resolved": "0.55 eV"}}, "failed": {"a clean boundary's energy": "an error in a change of 0.60 in the logarithm, against a bar of 0.30 and 0.50 for predicting no change"}}, "limits": "Three ordered boundaries stand for a polycrystal's. The sites fill independently, so solutes neither attract nor repel one another, beyond their own images 7 to 10 Å away. Whether the solute would dissolve or precipitate isn't tested. A site is set aside if the boundary rebuilds around it and stays so without the solute. In the small cell one grain can slide about 1 Å towards a solute. Such sites are kept, and their number is rough. A solute with no preference comes out near −0.05 eV, since the sites that are counted can make several monolayers. A solute with spin starts from one state in each cell, and no lower one is sought. In test cells of non-magnetic metals, of which only Cu's had a grain boundary, other starts lowered none by more than 0.13 eV, except Co in Au (0.7 eV).", "values": [{"property": "volume that one dissolved atom adds", "value": -0.726, "unit": "Å³"}, {"property": "free energy of segregation to the boundaries", "value": -1.036, "unit": "eV"}, {"property": "segregation energy at the deepest site that was calculated", "value": -1.189, "unit": "eV"}], "free_energy_of_segregation_eV_by_kelvin": {"400": -1.039, "500": -1.034, "600": -1.032, "700": -1.031, "800": -1.032, "900": -1.033}, "report": "Ni is fcc here, with a = 3.478 Å and a bulk modulus of 220 GPa, and is ferromagnetic, with 0.80 µB an atom.\nIn the grain, P (in place of one Ni, 12 neighbours at 2.44 Å and the next at 3.49) changes the volume by -0.73 Å³, or -7% of one Ni atom's. The learned potential PET-OMat relaxed that cell, and r²SCAN relaxed it further.\nThe energy to move one P from the grain to each site, without vibrations, so that a negative one attracts it. The learned potential PET-OMat picked and first relaxed these sites, and r²SCAN in the DFT code relaxed them further wherever its forces asked for that. A site's number names a place in that clean boundary, and is the same for every solute in this metal. Its count can take in other sites that are nearly alike.\n  Σ5(210) tilt, clean 1.42 J/m² at 0 K:\n    -1.19 eV, counted as 7.4 sites/nm² (in place of one Ni, 0.3 Å from site 1, with like sites only 2.18 Å apart, 9 neighbours at 2.12–2.48 Å and the next at 3.14)\n    -1.12 eV, counted as 7.4 sites/nm² (in place of one Ni, 0.2 Å from site 1, with like sites only 2.18 Å apart, 9 neighbours at 2.12–2.52 Å and the next at 3.02)\n    -1.09 eV, counted as 7.4 sites/nm² (interstitial, 9 neighbours at 2.10–2.49 Å and the next at 2.88)\n    Sites set aside, since the metal stayed rebuilt in the potential once the solute was gone: 1.\n  Σ9(221) tilt, clean 1.30 J/m² at 0 K:\n    -0.91 eV, counted as 11.0 sites/nm² (in place of one Ni, 0.1 Å from site 1, with like sites only 2.46 Å apart, 10 neighbours at 2.19–2.48 Å and the next at 3.39)\n    -0.89 eV, counted as 11.0 sites/nm² (interstitial, with like sites only 2.46 Å apart, 8 neighbours at 2.06–2.25 Å and the next at 3.08)\n    -0.57 eV, counted as 11.0 sites/nm² (in place of one Ni, 0.2 Å from site 2, with like sites only 2.46 Å apart, 10 neighbours at 2.19–2.56 Å and the next at 3.24)\n  Σ5(100) twist, clean 1.24 J/m² at 0 K:\n    -0.98 eV, counted as 26.4 sites/nm² (in place of one Ni, 0.4 Å from site 1, with like sites only 2.27 Å apart, 9 neighbours at 2.16–2.37 Å and the next at 3.13)\n    -0.87 eV, counted as 13.2 sites/nm² (interstitial, with the grains slid, 10 neighbours at 2.09–2.76 Å and the next at 3.61)\n    -0.49 eV, counted as 26.4 sites/nm² (interstitial, with like sites only 2.38 Å apart, 9 neighbours at 2.08–2.38 Å and the next at 3.13)\n    Sites set aside, since the metal stayed rebuilt in the potential once the solute was gone: 1.\nTo the three boundaries together, at 450 K and a quarter of a monolayer, the free energy of segregation is -1.04 eV. It would be -1.07 without the vibrations and thermal expansion, which are the learned potential's, on the structures that it relaxed.\nThe isotherm gives every solute a lone atom's energy, even on neighbouring sites. If only every second one could fill where like sites are marked as close, and no site but those listed, the free energy would be -0.98 eV.", "cells": [{"cell": "clean grain", "dft_version": "0.2.0", "k_mesh": [6, 6, 6], "energy_eV": -631290.782181443, "stress_GPa": [[-0.0694, 0.0, 0.0], [0.0, -0.0694, -0.0], [0.0, -0.0, -0.0694]], "total_site_moment_bohr_magnetons": 86.29, "start_made_by": "the ideal lattice", "start_angstrom": {"symbols": ["Ni", "Ni", "Ni", "Ni", "Ni", "Ni", "Ni", "Ni", "Ni", "Ni", "Ni", "Ni", "Ni", "Ni", "Ni", "Ni", "Ni", "Ni", "Ni", "Ni", "Ni", "Ni", "Ni", "Ni", "Ni", "Ni", "Ni", "Ni", "Ni", "Ni", "Ni", "Ni", "Ni", "Ni", "Ni", "Ni", "Ni", "Ni", "Ni", "Ni", "Ni", "Ni", "Ni", "Ni", "Ni", "Ni", "Ni", "Ni", "Ni", "Ni", "Ni", "Ni", "Ni", "Ni", "Ni", "Ni", "Ni", "Ni", "Ni", "Ni", "Ni", "Ni", "Ni", "Ni", "Ni", "Ni", "Ni", "Ni", "Ni", "Ni", "Ni", "Ni", "Ni", "Ni", "Ni", "Ni", "Ni", "Ni", "Ni", "Ni", "Ni", "Ni", "Ni", "Ni", "Ni", "Ni", "Ni", "Ni", "Ni", "Ni", "Ni", "Ni", "Ni", "Ni", "Ni", "Ni", "Ni", "Ni", "Ni", "Ni", "Ni", "Ni", "Ni", "Ni", "Ni", "Ni", "Ni", "Ni"], "cell": [[10.4352, 0.0, 0.0], [0.0, 10.4352, 0.0], [0.0, 0.0, 10.4352]], "positions": [[0.0, 0.0, 0.0], [0.0, 1.7392, 1.7392], [1.7392, 0.0, 1.7392], [1.7392, 1.7392, 0.0], [0.0, 0.0, 3.4784], [0.0, 1.7392, 5.2176], [1.7392, 0.0, 5.2176], [1.7392, 1.7392, 3.4784], [0.0, 0.0, 6.9568], [0.0, 1.7392, 8.696], [1.7392, 0.0, 8.696], [1.7392, 1.7392, 6.9568], [0.0, 3.4784, 0.0], [0.0, 5.2176, 1.7392], [1.7392, 3.4784, 1.7392], [1.7392, 5.2176, 0.0], [0.0, 3.4784, 3.4784], [0.0, 5.2176, 5.2176], [1.7392, 3.4784, 5.2176], [1.7392, 5.2176, 3.4784], [0.0, 3.4784, 6.9568], [0.0, 5.2176, 8.696], [1.7392, 3.4784, 8.696], [1.7392, 5.2176, 6.9568], [0.0, 6.9568, 0.0], [0.0, 8.696, 1.7392], [1.7392, 6.9568, 1.7392], [1.7392, 8.696, 0.0], [0.0, 6.9568, 3.4784], [0.0, 8.696, 5.2176], [1.7392, 6.9568, 5.2176], [1.7392, 8.696, 3.4784], [0.0, 6.9568, 6.9568], [0.0, 8.696, 8.696], [1.7392, 6.9568, 8.696], [1.7392, 8.696, 6.9568], [3.4784, 0.0, 0.0], [3.4784, 1.7392, 1.7392], [5.2176, 0.0, 1.7392], [5.2176, 1.7392, 0.0], [3.4784, 0.0, 3.4784], [3.4784, 1.7392, 5.2176], [5.2176, 0.0, 5.2176], [5.2176, 1.7392, 3.4784], [3.4784, 0.0, 6.9568], [3.4784, 1.7392, 8.696], [5.2176, 0.0, 8.696], [5.2176, 1.7392, 6.9568], [3.4784, 3.4784, 0.0], [3.4784, 5.2176, 1.7392], [5.2176, 3.4784, 1.7392], [5.2176, 5.2176, 0.0], [3.4784, 3.4784, 3.4784], [3.4784, 5.2176, 5.2176], [5.2176, 3.4784, 5.2176], [5.2176, 5.2176, 3.4784], [3.4784, 3.4784, 6.9568], [3.4784, 5.2176, 8.696], [5.2176, 3.4784, 8.696], [5.2176, 5.2176, 6.9568], [3.4784, 6.9568, 0.0], [3.4784, 8.696, 1.7392], [5.2176, 6.9568, 1.7392], [5.2176, 8.696, 0.0], [3.4784, 6.9568, 3.4784], [3.4784, 8.696, 5.2176], [5.2176, 6.9568, 5.2176], [5.2176, 8.696, 3.4784], [3.4784, 6.9568, 6.9568], [3.4784, 8.696, 8.696], [5.2176, 6.9568, 8.696], [5.2176, 8.696, 6.9568], [6.9568, 0.0, 0.0], [6.9568, 1.7392, 1.7392], [8.696, 0.0, 1.7392], [8.696, 1.7392, 0.0], [6.9568, 0.0, 3.4784], [6.9568, 1.7392, 5.2176], [8.696, 0.0, 5.2176], [8.696, 1.7392, 3.4784], [6.9568, 0.0, 6.9568], [6.9568, 1.7392, 8.696], [8.696, 0.0, 8.696], [8.696, 1.7392, 6.9568], [6.9568, 3.4784, 0.0], [6.9568, 5.2176, 1.7392], [8.696, 3.4784, 1.7392], [8.696, 5.2176, 0.0], [6.9568, 3.4784, 3.4784], [6.9568, 5.2176, 5.2176], [8.696, 3.4784, 5.2176], [8.696, 5.2176, 3.4784], [6.9568, 3.4784, 6.9568], [6.9568, 5.2176, 8.696], [8.696, 3.4784, 8.696], [8.696, 5.2176, 6.9568], [6.9568, 6.9568, 0.0], [6.9568, 8.696, 1.7392], [8.696, 6.9568, 1.7392], [8.696, 8.696, 0.0], [6.9568, 6.9568, 3.4784], [6.9568, 8.696, 5.2176], [8.696, 6.9568, 5.2176], [8.696, 8.696, 3.4784], [6.9568, 6.9568, 6.9568], [6.9568, 8.696, 8.696], [8.696, 6.9568, 8.696], [8.696, 8.696, 6.9568]]}, "relaxed_by_dft_angstrom": {"symbols": ["Ni", "Ni", "Ni", "Ni", "Ni", "Ni", "Ni", "Ni", "Ni", "Ni", "Ni", "Ni", "Ni", "Ni", "Ni", "Ni", "Ni", "Ni", "Ni", "Ni", "Ni", "Ni", "Ni", "Ni", "Ni", "Ni", "Ni", "Ni", "Ni", "Ni", "Ni", "Ni", "Ni", "Ni", "Ni", "Ni", "Ni", "Ni", "Ni", "Ni", "Ni", "Ni", "Ni", "Ni", "Ni", "Ni", "Ni", "Ni", "Ni", "Ni", "Ni", "Ni", "Ni", "Ni", "Ni", "Ni", "Ni", "Ni", "Ni", "Ni", "Ni", "Ni", "Ni", "Ni", "Ni", "Ni", "Ni", "Ni", "Ni", "Ni", "Ni", "Ni", "Ni", "Ni", "Ni", "Ni", "Ni", "Ni", "Ni", "Ni", "Ni", "Ni", "Ni", "Ni", "Ni", "Ni", "Ni", "Ni", "Ni", "Ni", "Ni", "Ni", "Ni", "Ni", "Ni", "Ni", "Ni", "Ni", "Ni", "Ni", "Ni", "Ni", "Ni", "Ni", "Ni", "Ni", "Ni", "Ni"], "cell": [[10.4352, 0.0, 0.0], [0.0, 10.4352, 0.0], [0.0, 0.0, 10.4352]], "positions": [[-0.0, -0.0, -0.0], [-0.0, 1.7392, 1.7392], [1.7392, -0.0, 1.7392], [1.7392, 1.7392, -0.0], [-0.0, -0.0, 3.4784], [-0.0, 1.7392, 5.2176], [1.7392, -0.0, 5.2176], [1.7392, 1.7392, 3.4784], [-0.0, -0.0, 6.9568], [-0.0, 1.7392, 8.696], [1.7392, -0.0, 8.696], [1.7392, 1.7392, 6.9568], [-0.0, 3.4784, -0.0], [-0.0, 5.2176, 1.7392], [1.7392, 3.4784, 1.7392], [1.7392, 5.2176, -0.0], [-0.0, 3.4784, 3.4784], [-0.0, 5.2176, 5.2176], [1.7392, 3.4784, 5.2176], [1.7392, 5.2176, 3.4784], [-0.0, 3.4784, 6.9568], [-0.0, 5.2176, 8.696], [1.7392, 3.4784, 8.696], [1.7392, 5.2176, 6.9568], [-0.0, 6.9568, -0.0], [-0.0, 8.696, 1.7392], [1.7392, 6.9568, 1.7392], [1.7392, 8.696, -0.0], [-0.0, 6.9568, 3.4784], [-0.0, 8.696, 5.2176], [1.7392, 6.9568, 5.2176], [1.7392, 8.696, 3.4784], [-0.0, 6.9568, 6.9568], [-0.0, 8.696, 8.696], [1.7392, 6.9568, 8.696], [1.7392, 8.696, 6.9568], [3.4784, -0.0, -0.0], [3.4784, 1.7392, 1.7392], [5.2176, -0.0, 1.7392], [5.2176, 1.7392, -0.0], [3.4784, -0.0, 3.4784], [3.4784, 1.7392, 5.2176], [5.2176, -0.0, 5.2176], [5.2176, 1.7392, 3.4784], [3.4784, -0.0, 6.9568], [3.4784, 1.7392, 8.696], [5.2176, -0.0, 8.696], [5.2176, 1.7392, 6.9568], [3.4784, 3.4784, -0.0], [3.4784, 5.2176, 1.7392], [5.2176, 3.4784, 1.7392], [5.2176, 5.2176, -0.0], [3.4784, 3.4784, 3.4784], [3.4784, 5.2176, 5.2176], [5.2176, 3.4784, 5.2176], [5.2176, 5.2176, 3.4784], [3.4784, 3.4784, 6.9568], [3.4784, 5.2176, 8.696], [5.2176, 3.4784, 8.696], [5.2176, 5.2176, 6.9568], [3.4784, 6.9568, -0.0], [3.4784, 8.696, 1.7392], [5.2176, 6.9568, 1.7392], [5.2176, 8.696, -0.0], [3.4784, 6.9568, 3.4784], [3.4784, 8.696, 5.2176], [5.2176, 6.9568, 5.2176], [5.2176, 8.696, 3.4784], [3.4784, 6.9568, 6.9568], [3.4784, 8.696, 8.696], [5.2176, 6.9568, 8.696], [5.2176, 8.696, 6.9568], [6.9568, -0.0, -0.0], [6.9568, 1.7392, 1.7392], [8.696, -0.0, 1.7392], [8.696, 1.7392, -0.0], [6.9568, -0.0, 3.4784], [6.9568, 1.7392, 5.2176], [8.696, -0.0, 5.2176], [8.696, 1.7392, 3.4784], [6.9568, -0.0, 6.9568], [6.9568, 1.7392, 8.696], [8.696, -0.0, 8.696], [8.696, 1.7392, 6.9568], [6.9568, 3.4784, -0.0], [6.9568, 5.2176, 1.7392], [8.696, 3.4784, 1.7392], [8.696, 5.2176, -0.0], [6.9568, 3.4784, 3.4784], [6.9568, 5.2176, 5.2176], [8.696, 3.4784, 5.2176], [8.696, 5.2176, 3.4784], [6.9568, 3.4784, 6.9568], [6.9568, 5.2176, 8.696], [8.696, 3.4784, 8.696], [8.696, 5.2176, 6.9568], [6.9568, 6.9568, -0.0], [6.9568, 8.696, 1.7392], [8.696, 6.9568, 1.7392], [8.696, 8.696, -0.0], [6.9568, 6.9568, 3.4784], [6.9568, 8.696, 5.2176], [8.696, 6.9568, 5.2176], [8.696, 8.696, 3.4784], [6.9568, 6.9568, 6.9568], [6.9568, 8.696, 8.696], [8.696, 6.9568, 8.696], [8.696, 8.696, 6.9568]]}}, {"cell": "grain with one P", "site": "in place of one Ni, 12 neighbours at 2.44 Å and the next at 3.49", "energy_from_the_grain_eV": 0.0, "dft_version": "0.2.0", "k_mesh": [6, 6, 6], "energy_eV": -626205.5005062512, "stress_GPa": [[0.0713, 0.0, -0.0], [0.0, 0.0713, -0.0], [-0.0, -0.0, 0.0713]], "total_site_moment_bohr_magnetons": 83.82, "start_made_by": "relaxation in the learned potential PET-OMat", "start_angstrom": {"symbols": ["P", "Ni", "Ni", "Ni", "Ni", "Ni", "Ni", "Ni", "Ni", "Ni", "Ni", "Ni", "Ni", "Ni", "Ni", "Ni", "Ni", "Ni", "Ni", "Ni", "Ni", "Ni", "Ni", "Ni", "Ni", "Ni", "Ni", "Ni", "Ni", "Ni", "Ni", "Ni", "Ni", "Ni", "Ni", "Ni", "Ni", "Ni", "Ni", "Ni", "Ni", "Ni", "Ni", "Ni", "Ni", "Ni", "Ni", "Ni", "Ni", "Ni", "Ni", "Ni", "Ni", "Ni", "Ni", "Ni", "Ni", "Ni", "Ni", "Ni", "Ni", "Ni", "Ni", "Ni", "Ni", "Ni", "Ni", "Ni", "Ni", "Ni", "Ni", "Ni", "Ni", "Ni", "Ni", "Ni", "Ni", "Ni", "Ni", "Ni", "Ni", "Ni", "Ni", "Ni", "Ni", "Ni", "Ni", "Ni", "Ni", "Ni", "Ni", "Ni", "Ni", "Ni", "Ni", "Ni", "Ni", "Ni", "Ni", "Ni", "Ni", "Ni", "Ni", "Ni", "Ni", "Ni", "Ni", "Ni"], "cell": [[10.4352, 0.0, 0.0], [0.0, 10.4352, 0.0], [0.0, 0.0, 10.4352]], "positions": [[0.001142, 0.002503, 0.005775], [0.001142, 1.727758, 1.73103], [1.726397, 0.002503, 1.73103], [1.726397, 1.727758, 0.005775], [0.001142, 0.002503, 3.499614], [0.001142, 1.7452, 5.223375], [1.743839, 0.002503, 5.223375], [1.738883, 1.740245, 3.481173], [0.001142, 0.002503, 6.947136], [0.001142, 1.727758, 8.71572], [1.726397, 0.002503, 8.71572], [1.738883, 1.740245, 6.965577], [0.001142, 3.496342, 0.005775], [0.001142, 5.220103, 1.748472], [1.738883, 3.477901, 1.743517], [1.743839, 5.220103, 0.005775], [0.001142, 3.481043, 3.484315], [0.001142, 5.220103, 5.223375], [1.741303, 3.480205, 5.223375], [1.741303, 5.220103, 3.483477], [0.001142, 3.481043, 6.962435], [0.001142, 5.220103, 8.698278], [1.738883, 3.477901, 8.703234], [1.741303, 5.220103, 6.963273], [0.001142, 6.943864, 0.005775], [0.001142, 8.712448, 1.73103], [1.738883, 6.962305, 1.743517], [1.726397, 8.712448, 0.005775], [0.001142, 6.959163, 3.484315], [0.001142, 8.695006, 5.223375], [1.741303, 6.960001, 5.223375], [1.738883, 8.699962, 3.481173], [0.001142, 6.959163, 6.962435], [0.001142, 8.712448, 8.71572], [1.738883, 6.962305, 8.703234], [1.738883, 8.699962, 6.965577], [3.494981, 0.002503, 0.005775], [3.47654, 1.740245, 1.743517], [5.218742, 0.002503, 1.748472], [5.218742, 1.7452, 0.005775], [3.479682, 0.002503, 3.484315], [3.478843, 1.742665, 5.223375], [5.218742, 0.002503, 5.223375], [5.218742, 1.742665, 3.483477], [3.479682, 0.002503, 6.962435], [3.47654, 1.740245, 8.703234], [5.218742, 0.002503, 8.698278], [5.218742, 1.742665, 6.963273], [3.479682, 3.481043, 0.005775], [3.478843, 5.220103, 1.745937], [5.218742, 3.480205, 1.745937], [5.218742, 5.220103, 0.005775], [3.478525, 3.479886, 3.483158], [3.479506, 5.220103, 5.223375], [5.218742, 3.480867, 5.223375], [5.218742, 5.220103, 3.484139], [3.478525, 3.479886, 6.963592], [3.478843, 5.220103, 8.700814], [5.218742, 3.480205, 8.700814], [5.218742, 5.220103, 6.962611], [3.479682, 6.959163, 0.005775], [3.47654, 8.699962, 1.743517], [5.218742, 6.960001, 1.745937], [5.218742, 8.695006, 0.005775], [3.478525, 6.96032, 3.483158], [3.478843, 8.697542, 5.223375], [5.218742, 6.959339, 5.223375], [5.218742, 8.697542, 3.483477], [3.478525, 6.96032, 6.963592], [3.47654, 8.699962, 8.703234], [5.218742, 6.960001, 8.700814], [5.218742, 8.697542, 6.963273], [6.942503, 0.002503, 0.005775], [6.960943, 1.740245, 1.743517], [8.711086, 0.002503, 1.73103], [8.711086, 1.727758, 0.005775], [6.957802, 0.002503, 3.484315], [6.95864, 1.742665, 5.223375], [8.693645, 0.002503, 5.223375], [8.6986, 1.740245, 3.481173], [6.957802, 0.002503, 6.962435], [6.960943, 1.740245, 8.703234], [8.711086, 0.002503, 8.71572], [8.6986, 1.740245, 6.965577], [6.957802, 3.481043, 0.005775], [6.95864, 5.220103, 1.745937], [8.6986, 3.477901, 1.743517], [8.693645, 5.220103, 0.005775], [6.958959, 3.479886, 3.483158], [6.957977, 5.220103, 5.223375], [8.69618, 3.480205, 5.223375], [8.69618, 5.220103, 3.483477], [6.958959, 3.479886, 6.963592], [6.95864, 5.220103, 8.700814], [8.6986, 3.477901, 8.703234], [8.69618, 5.220103, 6.963273], [6.957802, 6.959163, 0.005775], [6.960943, 8.699962, 1.743517], [8.6986, 6.962305, 1.743517], [8.711086, 8.712448, 0.005775], [6.958959, 6.96032, 3.483158], [6.95864, 8.697542, 5.223375], [8.69618, 6.960001, 5.223375], [8.6986, 8.699962, 3.481173], [6.958959, 6.96032, 6.963592], [6.960943, 8.699962, 8.703234], [8.6986, 6.962305, 8.703234], [8.6986, 8.699962, 6.965577]]}, "relaxed_by_dft_angstrom": {"symbols": ["P", "Ni", "Ni", "Ni", "Ni", "Ni", "Ni", "Ni", "Ni", "Ni", "Ni", "Ni", "Ni", "Ni", "Ni", "Ni", "Ni", "Ni", "Ni", "Ni", "Ni", "Ni", "Ni", "Ni", "Ni", "Ni", "Ni", "Ni", "Ni", "Ni", "Ni", "Ni", "Ni", "Ni", "Ni", "Ni", "Ni", "Ni", "Ni", "Ni", "Ni", "Ni", "Ni", "Ni", "Ni", "Ni", "Ni", "Ni", "Ni", "Ni", "Ni", "Ni", "Ni", "Ni", "Ni", "Ni", "Ni", "Ni", "Ni", "Ni", "Ni", "Ni", "Ni", "Ni", "Ni", "Ni", "Ni", "Ni", "Ni", "Ni", "Ni", "Ni", "Ni", "Ni", "Ni", "Ni", "Ni", "Ni", "Ni", "Ni", "Ni", "Ni", "Ni", "Ni", "Ni", "Ni", "Ni", "Ni", "Ni", "Ni", "Ni", "Ni", "Ni", "Ni", "Ni", "Ni", "Ni", "Ni", "Ni", "Ni", "Ni", "Ni", "Ni", "Ni", "Ni", "Ni", "Ni", "Ni"], "cell": [[10.4352, 0.0, 0.0], [0.0, 10.4352, 0.0], [0.0, 0.0, 10.4352]], "positions": [[0.001142, 0.002503, 0.005775], [0.001142, 1.731104, 1.734376], [1.729743, 0.002503, 1.734376], [1.729743, 1.731104, 0.005775], [0.001142, 0.002503, 3.500181], [0.001142, 1.744686, 5.223375], [1.743324, 0.002503, 5.223375], [1.73997, 1.741332, 3.481433], [0.001142, 0.002503, 6.946569], [0.001142, 1.731104, 8.712374], [1.729743, 0.002503, 8.712374], [1.73997, 1.741332, 6.965318], [0.001142, 3.496909, 0.005775], [0.001142, 5.220103, 1.747958], [1.73997, 3.478161, 1.744604], [1.743324, 5.220103, 0.005775], [0.001142, 3.482586, 3.485858], [0.001142, 5.220103, 5.223375], [1.742146, 3.479989, 5.223375], [1.742146, 5.220103, 3.483261], [0.001142, 3.482586, 6.960892], [0.001142, 5.220103, 8.698792], [1.73997, 3.478161, 8.702147], [1.742146, 5.220103, 6.963489], [0.001142, 6.943297, 0.005775], [0.001142, 8.709102, 1.734376], [1.73997, 6.962046, 1.744604], [1.729743, 8.709102, 0.005775], [0.001142, 6.95762, 3.485858], [0.001142, 8.69552, 5.223375], [1.742146, 6.960217, 5.223375], [1.73997, 8.698875, 3.481433], [0.001142, 6.95762, 6.960892], [0.001142, 8.709102, 8.712374], [1.73997, 6.962046, 8.702147], [1.73997, 8.698875, 6.965318], [3.495548, 0.002503, 0.005775], [3.476799, 1.741332, 1.744604], [5.218742, 0.002503, 1.747958], [5.218742, 1.744686, 0.005775], [3.481225, 0.002503, 3.485858], [3.478628, 1.743507, 5.223375], [5.218742, 0.002503, 5.223375], [5.218742, 1.743507, 3.483261], [3.481225, 0.002503, 6.960892], [3.476799, 1.741332, 8.702147], [5.218742, 0.002503, 8.698792], [5.218742, 1.743507, 6.963489], [3.481225, 3.482586, 0.005775], [3.478628, 5.220103, 1.746779], [5.218742, 3.479989, 1.746779], [5.218742, 5.220103, 0.005775], [3.479044, 3.480405, 3.483677], [3.479108, 5.220103, 5.223375], [5.218742, 3.480469, 5.223375], [5.218742, 5.220103, 3.483741], [3.479044, 3.480405, 6.963073], [3.478628, 5.220103, 8.699971], [5.218742, 3.479989, 8.699971], [5.218742, 5.220103, 6.963009], [3.481225, 6.95762, 0.005775], [3.476799, 8.698875, 1.744604], [5.218742, 6.960217, 1.746779], [5.218742, 8.69552, 0.005775], [3.479044, 6.959801, 3.483677], [3.478628, 8.696699, 5.223375], [5.218742, 6.959737, 5.223375], [5.218742, 8.696699, 3.483261], [3.479044, 6.959801, 6.963073], [3.476799, 8.698875, 8.702147], [5.218742, 6.960217, 8.699971], [5.218742, 8.696699, 6.963489], [6.941936, 0.002503, 0.005775], [6.960684, 1.741332, 1.744604], [8.707741, 0.002503, 1.734376], [8.707741, 1.731104, 0.005775], [6.956259, 0.002503, 3.485858], [6.958856, 1.743507, 5.223375], [8.694159, 0.002503, 5.223375], [8.697513, 1.741332, 3.481433], [6.956259, 0.002503, 6.960892], [6.960684, 1.741332, 8.702147], [8.707741, 0.002503, 8.712374], [8.697513, 1.741332, 6.965318], [6.956259, 3.482586, 0.005775], [6.958856, 5.220103, 1.746779], [8.697513, 3.478161, 1.744604], [8.694159, 5.220103, 0.005775], [6.95844, 3.480405, 3.483677], [6.958376, 5.220103, 5.223375], [8.695338, 3.479989, 5.223375], [8.695338, 5.220103, 3.483261], [6.95844, 3.480405, 6.963073], [6.958856, 5.220103, 8.699971], [8.697513, 3.478161, 8.702147], [8.695338, 5.220103, 6.963489], [6.956259, 6.95762, 0.005775], [6.960684, 8.698875, 1.744604], [8.697513, 6.962046, 1.744604], [8.707741, 8.709102, 0.005775], [6.95844, 6.959801, 3.483677], [6.958856, 8.696699, 5.223375], [8.695338, 6.960217, 5.223375], [8.697513, 8.698875, 3.481433], [6.95844, 6.959801, 6.963073], [6.960684, 8.698875, 8.702147], [8.697513, 6.962046, 8.702147], [8.697513, 8.698875, 6.965318]]}}, {"cell": "clean Σ5(210) tilt boundary", "dft_version": "0.2.0", "k_mesh": [5, 4, 2], "energy_eV": -514375.4687607335, "stress_GPa": [[2.1371, 0.0001, -0.1348], [0.0001, 3.2277, -0.0637], [-0.1348, -0.0637, -0.5934]], "total_site_moment_bohr_magnetons": 72.12, "start_made_by": "relaxation in the learned potential PET-OMat", "start_angstrom": {"symbols": ["Ni", "Ni", "Ni", "Ni", "Ni", "Ni", "Ni", "Ni", "Ni", "Ni", "Ni", "Ni", "Ni", "Ni", "Ni", "Ni", "Ni", "Ni", "Ni", "Ni", "Ni", "Ni", "Ni", "Ni", "Ni", "Ni", "Ni", "Ni", "Ni", "Ni", "Ni", "Ni", "Ni", "Ni", "Ni", "Ni", "Ni", "Ni", "Ni", "Ni", "Ni", "Ni", "Ni", "Ni", "Ni", "Ni", "Ni", "Ni", "Ni", "Ni", "Ni", "Ni", "Ni", "Ni", "Ni", "Ni", "Ni", "Ni", "Ni", "Ni", "Ni", "Ni", "Ni", "Ni", "Ni", "Ni", "Ni", "Ni", "Ni", "Ni", "Ni", "Ni", "Ni", "Ni", "Ni", "Ni", "Ni", "Ni", "Ni", "Ni", "Ni", "Ni", "Ni", "Ni", "Ni", "Ni", "Ni", "Ni"], "cell": [[6.9568, 0.0, 0.0], [0.0, 7.777939, -0.0], [-0.028987, 1.490772, 17.769768]], "positions": [[1.725689, 1.976491, 14.00694], [3.465594, 3.524766, 14.529342], [1.725414, 5.067471, 15.390601], [1.724205, 2.766764, 16.230009], [3.46329, 4.294978, 16.908952], [6.940482, 1.99427, 17.748361], [1.750888, 2.046204, 0.839851], [3.490792, 3.594479, 1.362253], [3.485547, 1.214253, 2.464736], [1.741833, 2.018969, 4.109696], [1.741341, 7.460923, 3.548519], [6.948535, 8.245686, 12.904457], [1.735941, 1.999016, 11.820674], [3.474649, 3.552001, 11.259497], [3.475516, 1.204352, 10.425096], [1.737266, 2.798121, 9.601908], [1.737673, 8.230225, 8.861344], [3.477462, 2.002513, 8.084547], [1.73902, 3.568457, 7.284646], [1.739609, 1.229714, 6.507849], [3.479215, 2.772849, 5.767285], [3.480165, 0.477648, 4.944097], [3.464889, 5.86546, 14.00694], [5.204794, 7.413736, 14.529342], [3.464614, 8.956441, 15.390601], [3.463405, 6.655733, 16.230009], [5.20249, 8.183947, 16.908952], [1.722882, 5.88324, 17.748361], [3.490088, 5.935173, 0.839851], [5.229992, 7.483448, 1.362253], [5.224747, 5.103223, 2.464736], [3.481033, 5.907939, 4.109696], [3.480541, 3.571954, 3.548519], [1.730935, 4.356716, 12.904457], [3.475141, 5.887986, 11.820674], [5.213849, 7.44097, 11.259497], [5.214716, 5.093322, 10.425096], [3.476466, 6.68709, 9.601908], [3.476873, 4.341256, 8.861344], [5.216662, 5.891482, 8.084547], [3.47822, 7.457426, 7.284646], [3.478809, 5.118683, 6.507849], [5.218415, 6.661819, 5.767285], [5.219365, 4.366617, 4.944097], [5.204089, 1.976491, 14.00694], [6.943994, 3.524766, 14.529342], [5.203814, 5.067471, 15.390601], [5.202605, 2.766764, 16.230009], [6.94169, 4.294978, 16.908952], [3.462082, 1.99427, 17.748361], [5.229288, 2.046204, 0.839851], [6.969192, 3.594479, 1.362253], [6.963947, 1.214253, 2.464736], [5.220233, 2.018969, 4.109696], [5.219741, 7.460923, 3.548519], [3.470135, 8.245686, 12.904457], [5.214341, 1.999016, 11.820674], [6.953049, 3.552001, 11.259497], [6.953916, 1.204352, 10.425096], [5.215666, 2.798121, 9.601908], [5.216073, 8.230225, 8.861344], [6.955862, 2.002513, 8.084547], [5.21742, 3.568457, 7.284646], [5.218009, 1.229714, 6.507849], [6.957615, 2.772849, 5.767285], [6.958565, 0.477648, 4.944097], [6.943289, 5.86546, 14.00694], [1.726394, 7.413736, 14.529342], [6.943014, 8.956441, 15.390601], [6.941805, 6.655733, 16.230009], [1.72409, 8.183947, 16.908952], [5.201282, 5.88324, 17.748361], [6.968488, 5.935173, 0.839851], [1.751592, 7.483448, 1.362253], [1.746347, 5.103223, 2.464736], [6.959433, 5.907939, 4.109696], [6.958941, 3.571954, 3.548519], [5.209335, 4.356716, 12.904457], [6.953541, 5.887986, 11.820674], [1.735449, 7.44097, 11.259497], [1.736316, 5.093322, 10.425096], [6.954866, 6.68709, 9.601908], [6.955273, 4.341256, 8.861344], [1.738262, 5.891482, 8.084547], [6.95662, 7.457426, 7.284646], [6.957209, 5.118683, 6.507849], [1.740015, 6.661819, 5.767285], [1.740965, 4.366617, 4.944097]]}, "relaxed_by_dft_angstrom": {"symbols": ["Ni", "Ni", "Ni", "Ni", "Ni", "Ni", "Ni", "Ni", "Ni", "Ni", "Ni", "Ni", "Ni", "Ni", "Ni", "Ni", "Ni", "Ni", "Ni", "Ni", "Ni", "Ni", "Ni", "Ni", "Ni", "Ni", "Ni", "Ni", "Ni", "Ni", "Ni", "Ni", "Ni", "Ni", "Ni", "Ni", "Ni", "Ni", "Ni", "Ni", "Ni", "Ni", "Ni", "Ni", "Ni", "Ni", "Ni", "Ni", "Ni", "Ni", "Ni", "Ni", "Ni", "Ni", "Ni", "Ni", "Ni", "Ni", "Ni", "Ni", "Ni", "Ni", "Ni", "Ni", "Ni", "Ni", "Ni", "Ni", "Ni", "Ni", "Ni", "Ni", "Ni", "Ni", "Ni", "Ni", "Ni", "Ni", "Ni", "Ni", "Ni", "Ni", "Ni", "Ni", "Ni", "Ni", "Ni", "Ni"], "cell": [[6.9568, 0.0, 0.0], [0.0, 7.777939, 0.0], [-0.028987, 1.490772, 17.769768]], "positions": [[1.725985, 1.972552, 14.000252], [3.465675, 3.532944, 14.53777], [1.725301, 5.07047, 15.395501], [1.724402, 2.764962, 16.223142], [3.463093, 4.296779, 16.915819], [6.940594, 1.991271, 17.74346], [1.750807, 2.038026, 0.831423], [3.490496, 3.598417, 1.368941], [3.485881, 1.221099, 2.466996], [1.742325, 2.009432, 4.12137], [1.741879, 7.462393, 3.549347], [6.948201, 8.238841, 12.902197], [1.735403, 1.997546, 11.819846], [3.474157, 3.561537, 11.247823], [3.475233, 1.210341, 10.416541], [1.736974, 2.797215, 9.600503], [1.737571, 8.229402, 8.856808], [3.477402, 2.004237, 8.085435], [1.739079, 3.566733, 7.283758], [1.739711, 1.230537, 6.512385], [3.479508, 2.773755, 5.76869], [3.480449, 0.471659, 4.952652], [3.465185, 5.861522, 14.000252], [5.204875, 7.421913, 14.53777], [3.464501, 8.95944, 15.395501], [3.463602, 6.653932, 16.223142], [5.202293, 8.185749, 16.915819], [1.722994, 5.880241, 17.74346], [3.490007, 5.926995, 0.831423], [5.229696, 7.487387, 1.368941], [5.225081, 5.110068, 2.466996], [3.481525, 5.898402, 4.12137], [3.481079, 3.573424, 3.549347], [1.730601, 4.349871, 12.902197], [3.474603, 5.886515, 11.819846], [5.213357, 7.450507, 11.247823], [5.214433, 5.09931, 10.416541], [3.476174, 6.686184, 9.600503], [3.476771, 4.340433, 8.856808], [5.216602, 5.893207, 8.085435], [3.478279, 7.455702, 7.283758], [3.478911, 5.119506, 6.512385], [5.218708, 6.662724, 5.76869], [5.219649, 4.360629, 4.952652], [5.204385, 1.972552, 14.000252], [6.944075, 3.532944, 14.53777], [5.203701, 5.07047, 15.395501], [5.202802, 2.764962, 16.223142], [6.941493, 4.296779, 16.915819], [3.462194, 1.991271, 17.74346], [5.229207, 2.038026, 0.831423], [6.968896, 3.598417, 1.368941], [6.964281, 1.221099, 2.466996], [5.220725, 2.009432, 4.12137], [5.220279, 7.462393, 3.549347], [3.469801, 8.238841, 12.902197], [5.213803, 1.997546, 11.819846], [6.952557, 3.561537, 11.247823], [6.953633, 1.210341, 10.416541], [5.215374, 2.797215, 9.600503], [5.215971, 8.229402, 8.856808], [6.955802, 2.004237, 8.085435], [5.217479, 3.566733, 7.283758], [5.218111, 1.230537, 6.512385], [6.957908, 2.773755, 5.76869], [6.958849, 0.471659, 4.952652], [6.943585, 5.861522, 14.000252], [1.726475, 7.421913, 14.53777], [6.942901, 8.95944, 15.395501], [6.942002, 6.653932, 16.223142], [1.723893, 8.185749, 16.915819], [5.201394, 5.880241, 17.74346], [6.968407, 5.926995, 0.831423], [1.751296, 7.487387, 1.368941], [1.746681, 5.110068, 2.466996], [6.959925, 5.898402, 4.12137], [6.959479, 3.573424, 3.549347], [5.209001, 4.349871, 12.902197], [6.953003, 5.886515, 11.819846], [1.734957, 7.450507, 11.247823], [1.736033, 5.09931, 10.416541], [6.954574, 6.686184, 9.600503], [6.955171, 4.340433, 8.856808], [1.738202, 5.893207, 8.085435], [6.956679, 7.455702, 7.283758], [6.957311, 5.119506, 6.512385], [1.740308, 6.662724, 5.76869], [1.741249, 4.360629, 4.952652]]}}, {"cell": "Σ5(210) tilt boundary with one P", "site": "in place of one Ni, 0.3 Å from site 1, with like sites only 2.18 Å apart, 9 neighbours at 2.12–2.48 Å and the next at 3.14", "energy_from_the_grain_eV": -1.189, "dft_version": "0.2.0", "k_mesh": [5, 4, 2], "energy_eV": -509291.3634077307, "stress_GPa": [[2.2461, 0.0046, -0.1358], [0.0046, 3.3533, 0.6006], [-0.1358, 0.6006, 0.4951]], "total_site_moment_bohr_magnetons": 68.93, "start_made_by": "relaxation in the learned potential PET-OMat", "start_angstrom": {"symbols": ["Ni", "Ni", "Ni", "Ni", "Ni", "Ni", "Ni", "Ni", "Ni", "Ni", "Ni", "Ni", "Ni", "Ni", "Ni", "Ni", "Ni", "Ni", "Ni", "Ni", "Ni", "Ni", "Ni", "Ni", "Ni", "Ni", "Ni", "Ni", "Ni", "Ni", "Ni", "Ni", "Ni", "Ni", "Ni", "Ni", "Ni", "Ni", "Ni", "Ni", "Ni", "Ni", "Ni", "Ni", "Ni", "Ni", "Ni", "Ni", "Ni", "Ni", "Ni", "P", "Ni", "Ni", "Ni", "Ni", "Ni", "Ni", "Ni", "Ni", "Ni", "Ni", "Ni", "Ni", "Ni", "Ni", "Ni", "Ni", "Ni", "Ni", "Ni", "Ni", "Ni", "Ni", "Ni", "Ni", "Ni", "Ni", "Ni", "Ni", "Ni", "Ni", "Ni", "Ni", "Ni", "Ni", "Ni", "Ni"], "cell": [[6.9568, 0.0, 0.0], [0.0, 7.777939, 0.0], [-0.028987, 1.490772, 17.769768]], "positions": [[1.721521, 2.161316, 14.012696], [3.465676, 3.708254, 14.560942], [1.711433, 5.255387, 15.403891], [1.709975, 2.974677, 16.279158], [3.463504, 4.508763, 16.885683], [6.93996, 2.174752, 17.77331], [1.523363, 2.327798, 1.203325], [3.488772, 3.683119, 1.308555], [3.487156, 1.195265, 2.483682], [1.736617, 1.825284, 4.100219], [1.779623, 7.240145, 3.497559], [6.948834, 8.308219, 12.916669], [1.735019, 1.937737, 11.826151], [3.474761, 3.499904, 11.269721], [3.475902, 1.136217, 10.415547], [1.737458, 2.705619, 9.596399], [1.738257, 8.125823, 8.850881], [3.477895, 1.888681, 8.068966], [1.733942, 3.43428, 7.257724], [1.736937, 1.090553, 6.491295], [3.479755, 2.626662, 5.739198], [3.480611, 0.308014, 4.936756], [3.464228, 6.0342, 13.998639], [5.200131, 7.604613, 14.570101], [3.463912, 9.17001, 15.42699], [3.463086, 6.859736, 16.222876], [5.187875, 8.38925, 16.93752], [1.719244, 6.075625, 17.747216], [3.487827, 6.070855, 0.904278], [5.171088, 7.701192, 1.336403], [5.20513, 4.98829, 2.462699], [3.481597, 5.708376, 4.149942], [3.48192, 3.399524, 3.499873], [1.727179, 4.412967, 12.909462], [3.474788, 5.823386, 11.817867], [5.214807, 7.391203, 11.272288], [5.213552, 5.022178, 10.412604], [3.476867, 6.597133, 9.59922], [3.477355, 4.232376, 8.848459], [5.215233, 5.77283, 8.076044], [3.478866, 7.323069, 7.271952], [3.479334, 4.965409, 6.493482], [5.217475, 6.50343, 5.751071], [5.253687, 4.17903, 4.89979], [5.206943, 2.160701, 14.012557], [6.943753, 3.715001, 14.58395], [5.216683, 5.255408, 15.403793], [5.216369, 2.974237, 16.278392], [6.940957, 4.500509, 17.002501], [3.461302, 2.299258, 17.784713], [5.450578, 2.324519, 1.192901], [6.965135, 4.011875, 1.259582], [6.962134, 0.884842, 2.572095], [5.227646, 1.825886, 4.102671], [5.18219, 7.241833, 3.497774], [3.470883, 8.306327, 12.91472], [5.214405, 1.938213, 11.825874], [6.953513, 3.499522, 11.264729], [6.954244, 1.137212, 10.411328], [5.216039, 2.705644, 9.596164], [5.216465, 8.126009, 8.85082], [6.956552, 1.890522, 8.061073], [5.223758, 3.43407, 7.257388], [5.221958, 1.090633, 6.491501], [6.958972, 2.628612, 5.696077], [6.959457, 0.280882, 4.947278], [6.94262, 6.045497, 13.992517], [1.730967, 7.604963, 14.569942], [6.942617, 9.154594, 15.420159], [6.942083, 6.869874, 16.225457], [1.738225, 8.389838, 16.938301], [5.203853, 6.07651, 17.747202], [6.967686, 6.167828, 0.985969], [1.805124, 7.704243, 1.337448], [1.765615, 4.985333, 2.462623], [6.959899, 5.723708, 4.104374], [6.959759, 3.317199, 3.281989], [5.214167, 4.412829, 12.909309], [6.953208, 5.82132, 11.814077], [1.735243, 7.39119, 11.271972], [1.738217, 5.022448, 10.412433], [6.954995, 6.595956, 9.599296], [6.955735, 4.234844, 8.848607], [1.740788, 5.773038, 8.076183], [6.957187, 7.320654, 7.275723], [6.957712, 4.973655, 6.491914], [1.742386, 6.503222, 5.751269], [1.708073, 4.178725, 4.900101]]}, "relaxed_by_dft_angstrom": {"symbols": ["Ni", "Ni", "Ni", "Ni", "Ni", "Ni", "Ni", "Ni", "Ni", "Ni", "Ni", "Ni", "Ni", "Ni", "Ni", "Ni", "Ni", "Ni", "Ni", "Ni", "Ni", "Ni", "Ni", "Ni", "Ni", "Ni", "Ni", "Ni", "Ni", "Ni", "Ni", "Ni", "Ni", "Ni", "Ni", "Ni", "Ni", "Ni", "Ni", "Ni", "Ni", "Ni", "Ni", "Ni", "Ni", "Ni", "Ni", "Ni", "Ni", "Ni", "Ni", "P", "Ni", "Ni", "Ni", "Ni", "Ni", "Ni", "Ni", "Ni", "Ni", "Ni", "Ni", "Ni", "Ni", "Ni", "Ni", "Ni", "Ni", "Ni", "Ni", "Ni", "Ni", "Ni", "Ni", "Ni", "Ni", "Ni", "Ni", "Ni", "Ni", "Ni", "Ni", "Ni", "Ni", "Ni", "Ni", "Ni"], "cell": [[6.9568, 0.0, 0.0], [0.0, 7.777939, 0.0], [-0.028987, 1.490772, 17.769768]], "positions": [[1.72475, 2.074769, 14.016744], [3.465625, 3.621009, 14.568043], [1.725049, 5.163357, 15.407053], [1.718454, 2.879252, 16.267171], [3.463249, 4.40686, 16.92989], [6.940433, 2.079406, 17.763286], [1.64882, 2.183077, 1.000455], [3.489993, 3.675617, 1.361299], [3.486061, 1.20386, 2.479848], [1.745343, 1.925848, 4.116466], [1.762895, 7.360694, 3.550036], [6.948643, 8.266253, 12.914427], [1.733519, 1.96432, 11.827957], [3.474197, 3.527868, 11.262781], [3.475233, 1.169662, 10.421198], [1.736434, 2.746782, 9.600384], [1.737212, 8.175254, 8.857212], [3.477497, 1.944274, 8.079554], [1.734241, 3.498148, 7.269048], [1.734355, 1.159888, 6.503853], [3.479595, 2.698881, 5.761363], [3.480636, 0.39134, 4.958033], [3.465018, 5.948058, 14.003256], [5.200546, 7.512591, 14.558928], [3.464302, 9.071565, 15.42181], [3.463611, 6.764388, 16.221257], [5.192674, 8.299193, 16.927405], [1.720351, 5.985226, 17.753457], [3.489874, 6.004949, 0.846006], [5.200141, 7.578751, 1.365592], [5.201615, 5.099374, 2.465714], [3.481591, 5.80773, 4.136858], [3.480827, 3.482534, 3.536422], [1.727469, 4.374495, 12.913306], [3.474487, 5.850081, 11.821675], [5.213192, 7.419175, 11.264734], [5.213413, 5.056131, 10.418729], [3.476262, 6.636725, 9.602827], [3.476815, 4.281842, 8.853045], [5.214469, 5.828718, 8.084178], [3.478426, 7.388164, 7.283292], [3.478986, 5.038747, 6.499354], [5.218536, 6.57711, 5.768754], [5.244825, 4.266774, 4.916326], [5.205033, 2.074706, 14.016795], [6.943865, 3.626944, 14.577225], [5.203851, 5.163354, 15.407136], [5.208124, 2.878991, 16.267507], [6.941291, 4.399498, 16.972706], [3.46119, 2.140673, 17.784752], [5.33033, 2.183813, 1.000266], [6.969449, 3.857129, 1.248636], [6.963951, 1.001004, 2.547836], [5.21804, 1.926261, 4.116372], [5.199565, 7.361681, 3.54911], [3.470126, 8.271312, 12.913533], [5.215276, 1.964409, 11.82799], [6.952639, 3.529076, 11.258517], [6.953615, 1.170374, 10.416148], [5.216022, 2.746788, 9.600367], [5.216467, 8.175297, 8.857209], [6.955965, 1.947776, 8.069812], [5.222496, 3.498119, 7.268987], [5.223813, 1.160031, 6.503768], [6.958294, 2.708627, 5.707273], [6.958973, 0.384183, 4.953956], [6.943336, 5.95216, 14.00449], [1.730821, 7.512594, 14.558889], [6.942672, 9.06191, 15.409441], [6.941981, 6.772797, 16.218105], [1.733437, 8.299492, 16.927237], [5.204098, 5.985009, 17.754263], [6.967363, 6.055787, 0.873121], [1.7788, 7.577712, 1.366506], [1.768767, 5.09796, 2.464239], [6.959679, 5.816723, 4.127667], [6.96019, 3.431753, 3.32839], [5.212881, 4.374484, 12.913236], [6.952884, 5.850172, 11.821551], [1.73532, 7.419149, 11.264659], [1.737039, 5.056129, 10.418758], [6.954584, 6.634984, 9.604098], [6.955195, 4.284866, 8.854403], [1.740416, 5.828693, 8.084307], [6.956669, 7.385042, 7.285522], [6.957285, 5.040274, 6.502391], [1.740633, 6.576985, 5.769227], [1.716154, 4.266869, 4.916424]]}}, {"cell": "Σ5(210) tilt boundary with one P", "site": "in place of one Ni, 0.2 Å from site 1, with like sites only 2.18 Å apart, 9 neighbours at 2.12–2.52 Å and the next at 3.02", "energy_from_the_grain_eV": -1.125, "dft_version": "0.2.0", "k_mesh": [5, 4, 2], "energy_eV": -509291.30250024796, "stress_GPa": [[2.2417, -0.0034, -0.1363], [-0.0034, 3.2501, -0.6468], [-0.1363, -0.6468, 0.3539]], "total_site_moment_bohr_magnetons": 69.07, "start_made_by": "relaxation in the learned potential PET-OMat", "start_angstrom": {"symbols": ["Ni", "Ni", "Ni", "Ni", "Ni", "Ni", "Ni", "Ni", "Ni", "Ni", "Ni", "Ni", "Ni", "Ni", "Ni", "Ni", "Ni", "Ni", "Ni", "Ni", "Ni", "Ni", "Ni", "Ni", "Ni", "Ni", "Ni", "Ni", "Ni", "Ni", "Ni", "Ni", "Ni", "Ni", "Ni", "Ni", "Ni", "Ni", "Ni", "Ni", "Ni", "Ni", "Ni", "Ni", "Ni", "Ni", "Ni", "Ni", "Ni", "Ni", "Ni", "Ni", "Ni", "Ni", "Ni", "Ni", "Ni", "Ni", "Ni", "Ni", "Ni", "Ni", "Ni", "Ni", "Ni", "Ni", "Ni", "Ni", "Ni", "Ni", "Ni", "Ni", "Ni", "Ni", "Ni", "Ni", "Ni", "Ni", "P", "Ni", "Ni", "Ni", "Ni", "Ni", "Ni", "Ni", "Ni", "Ni"], "cell": [[6.9568, 0.0, 0.0], [0.0, 7.777939, 0.0], [-0.028987, 1.490772, 17.769768]], "positions": [[1.756773, 2.196384, 13.979678], [3.466197, 3.734366, 14.566872], [1.69215, 5.264443, 15.34385], [1.728711, 2.946157, 16.225743], [3.464033, 4.473428, 16.901107], [6.941115, 2.153468, 17.744141], [1.756779, 2.181608, 0.860204], [3.490624, 3.756364, 1.349187], [3.486427, 1.223251, 2.474637], [1.741545, 1.925805, 4.147594], [1.739867, 7.380868, 3.538133], [6.947174, 8.569303, 13.00643], [1.778048, 1.863323, 11.803901], [3.473797, 3.461383, 11.275639], [3.473531, 0.998181, 10.458937], [1.747865, 2.65801, 9.612864], [1.729982, 8.084211, 8.910577], [3.477088, 1.863958, 8.111375], [1.741366, 3.448123, 7.291835], [1.740091, 1.11705, 6.536726], [3.479132, 2.67466, 5.776603], [3.480034, 0.378919, 4.960992], [3.465365, 6.052067, 13.966062], [5.209813, 7.617221, 14.53032], [3.465205, 9.138847, 15.396526], [3.464315, 6.821747, 16.205542], [5.210475, 8.344576, 16.904632], [1.715256, 6.030761, 17.713989], [3.490398, 6.068093, 0.834911], [5.232924, 7.624136, 1.357774], [5.229665, 5.12793, 2.458819], [3.481128, 5.815877, 4.13221], [3.480071, 3.48431, 3.528905], [1.739278, 4.450013, 12.888937], [3.473724, 5.808723, 11.786884], [5.394709, 7.232201, 11.556764], [5.216904, 4.968632, 10.413928], [3.476409, 6.547545, 9.607158], [3.476573, 4.20477, 8.848894], [5.222323, 5.774076, 8.093566], [3.478249, 7.339855, 7.30341], [3.478779, 5.014829, 6.51905], [5.217873, 6.566928, 5.773356], [5.21675, 4.26976, 4.95135], [5.174269, 2.195324, 13.978413], [6.94441, 3.722842, 14.539068], [5.23807, 5.264757, 15.34317], [5.200092, 2.945943, 16.224838], [6.942026, 4.464368, 16.904355], [3.462937, 2.147278, 17.741784], [5.224116, 2.181343, 0.859327], [6.968474, 3.741308, 1.354913], [6.964542, 1.232059, 2.475598], [5.220503, 1.925766, 4.147754], [5.22035, 7.381011, 3.538206], [3.470698, 8.287154, 12.918682], [5.167738, 1.862206, 11.801867], [6.951515, 3.393935, 11.327965], [6.954226, 1.084623, 10.444726], [5.204045, 2.657943, 9.612585], [5.223005, 8.084684, 8.911254], [6.955758, 1.870183, 8.105874], [5.214752, 3.448068, 7.291953], [5.21715, 1.117206, 6.536871], [6.957706, 2.675783, 5.77976], [6.958501, 0.379298, 4.963862], [6.945487, 6.128024, 13.729151], [1.723397, 7.618066, 14.530095], [6.943379, 9.164281, 15.402475], [6.94321, 6.815878, 16.144629], [1.717381, 8.344706, 16.904745], [5.210421, 6.030945, 17.713635], [6.969216, 6.061056, 0.821006], [1.747999, 7.624704, 1.357788], [1.743223, 5.127014, 2.459319], [6.959515, 5.816448, 4.139017], [6.958273, 3.48929, 3.536092], [5.200582, 4.448571, 12.889377], [6.950455, 5.548398, 11.693659], [1.549957, 7.230597, 11.5652], [1.732864, 4.968952, 10.414091], [6.954503, 6.550305, 9.66798], [6.954993, 4.192116, 8.846083], [1.732573, 5.77396, 8.093876], [6.956345, 7.336533, 7.307607], [6.957042, 5.014467, 6.518423], [1.740683, 6.566911, 5.773548], [1.743319, 4.26989, 4.951208]]}, "relaxed_by_dft_angstrom": {"symbols": ["Ni", "Ni", "Ni", "Ni", "Ni", "Ni", "Ni", "Ni", "Ni", "Ni", "Ni", "Ni", "Ni", "Ni", "Ni", "Ni", "Ni", "Ni", "Ni", "Ni", "Ni", "Ni", "Ni", "Ni", "Ni", "Ni", "Ni", "Ni", "Ni", "Ni", "Ni", "Ni", "Ni", "Ni", "Ni", "Ni", "Ni", "Ni", "Ni", "Ni", "Ni", "Ni", "Ni", "Ni", "Ni", "Ni", "Ni", "Ni", "Ni", "Ni", "Ni", "Ni", "Ni", "Ni", "Ni", "Ni", "Ni", "Ni", "Ni", "Ni", "Ni", "Ni", "Ni", "Ni", "Ni", "Ni", "Ni", "Ni", "Ni", "Ni", "Ni", "Ni", "Ni", "Ni", "Ni", "Ni", "Ni", "Ni", "P", "Ni", "Ni", "Ni", "Ni", "Ni", "Ni", "Ni", "Ni", "Ni"], "cell": [[6.9568, 0.0, 0.0], [0.0, 7.777939, 0.0], [-0.028987, 1.490772, 17.769768]], "positions": [[1.742566, 2.071537, 14.007935], [3.465768, 3.622581, 14.554653], [1.701793, 5.163798, 15.364832], [1.72443, 2.853954, 16.230948], [3.463127, 4.382141, 16.905354], [6.940554, 2.067493, 17.748554], [1.754002, 2.103432, 0.846323], [3.490371, 3.671755, 1.360488], [3.486142, 1.23011, 2.473931], [1.74306, 1.978359, 4.1384], [1.740642, 7.430569, 3.551473], [6.9482, 8.423691, 12.968397], [1.756199, 1.947238, 11.821617], [3.473569, 3.517033, 11.252395], [3.47513, 1.117354, 10.451432], [1.744258, 2.730177, 9.609512], [1.735384, 8.161901, 8.892348], [3.477227, 1.939914, 8.107577], [1.741657, 3.516712, 7.293296], [1.739676, 1.180172, 6.531381], [3.479377, 2.730274, 5.7791], [3.4803, 0.433656, 4.964134], [3.465223, 5.955342, 13.998853], [5.201472, 7.507374, 14.540763], [3.464489, 9.044045, 15.407588], [3.463605, 6.733924, 16.222748], [5.210599, 8.259941, 16.911409], [1.716739, 5.949457, 17.72852], [3.49007, 5.990227, 0.834286], [5.232421, 7.547269, 1.367987], [5.229006, 5.125548, 2.46551], [3.481449, 5.869056, 4.131726], [3.480861, 3.538227, 3.544946], [1.753631, 4.363081, 12.902918], [3.474316, 5.836271, 11.825281], [5.285526, 7.358181, 11.373471], [5.218394, 5.037324, 10.431916], [3.476494, 6.624023, 9.624229], [3.476813, 4.278564, 8.855491], [5.213639, 5.842857, 8.097089], [3.478145, 7.405453, 7.304259], [3.478879, 5.075351, 6.519828], [5.218282, 6.622212, 5.778928], [5.217822, 4.32443, 4.956716], [5.188273, 2.070137, 14.008124], [6.943896, 3.616706, 14.550864], [5.227378, 5.16374, 15.364821], [5.202854, 2.853875, 16.230841], [6.941523, 4.38073, 16.910817], [3.46219, 2.062777, 17.748463], [5.225973, 2.103354, 0.84623], [6.968688, 3.66342, 1.366818], [6.964355, 1.234247, 2.476992], [5.21977, 1.978324, 4.138493], [5.221109, 7.430562, 3.551484], [3.470225, 8.265325, 12.915649], [5.191533, 1.948003, 11.821509], [6.952398, 3.479685, 11.27703], [6.95313, 1.165221, 10.429699], [5.207992, 2.730475, 9.609563], [5.217789, 8.162216, 8.891739], [6.955728, 1.943088, 8.097175], [5.214827, 3.516657, 7.293209], [5.217889, 1.18025, 6.531297], [6.957908, 2.733462, 5.780379], [6.958731, 0.435005, 4.964214], [6.944009, 5.998427, 13.79302], [1.730231, 7.507766, 14.54054], [6.943196, 9.048643, 15.398936], [6.942367, 6.723041, 16.160394], [1.715928, 8.259992, 16.911563], [5.207658, 5.949474, 17.728397], [6.968598, 5.983649, 0.817895], [1.748361, 7.547375, 1.36803], [1.743234, 5.125524, 2.465588], [6.959835, 5.868877, 4.136261], [6.959221, 3.540658, 3.550055], [5.184596, 4.360237, 12.904329], [6.953667, 5.685375, 11.695646], [1.661834, 7.358269, 11.373534], [1.732259, 5.037533, 10.430755], [6.954111, 6.628873, 9.645904], [6.955167, 4.270343, 8.846789], [1.741196, 5.843004, 8.097043], [6.956611, 7.401539, 7.305507], [6.957251, 5.075855, 6.522116], [1.740612, 6.622204, 5.778884], [1.742813, 4.324428, 4.956705]]}}, {"cell": "Σ5(210) tilt boundary with one P", "site": "interstitial, 9 neighbours at 2.10–2.49 Å and the next at 2.88", "energy_from_the_grain_eV": -1.09, "dft_version": "0.2.0", "k_mesh": [5, 4, 2], "energy_eV": -515136.4895557375, "stress_GPa": [[0.6536, -0.0004, -0.1425], [-0.0004, 1.4895, -0.0675], [-0.1425, -0.0675, -3.1917]], "total_site_moment_bohr_magnetons": 69.05, "start_made_by": "relaxation in the learned potential PET-OMat", "start_angstrom": {"symbols": ["Ni", "Ni", "Ni", "Ni", "Ni", "Ni", "Ni", "Ni", "Ni", "Ni", "Ni", "Ni", "Ni", "Ni", "Ni", "Ni", "Ni", "Ni", "Ni", "Ni", "Ni", "Ni", "Ni", "Ni", "Ni", "Ni", "Ni", "Ni", "Ni", "Ni", "Ni", "Ni", "Ni", "Ni", "Ni", "Ni", "Ni", "Ni", "Ni", "Ni", "Ni", "Ni", "Ni", "Ni", "Ni", "Ni", "Ni", "Ni", "Ni", "Ni", "Ni", "Ni", "Ni", "Ni", "Ni", "Ni", "Ni", "Ni", "Ni", "Ni", "Ni", "Ni", "Ni", "Ni", "Ni", "Ni", "Ni", "Ni", "Ni", "Ni", "Ni", "Ni", "Ni", "Ni", "Ni", "Ni", "Ni", "Ni", "Ni", "Ni", "Ni", "Ni", "Ni", "Ni", "Ni", "Ni", "Ni", "Ni", "P"], "cell": [[6.9568, 0.0, 0.0], [0.0, 7.777939, 0.0], [-0.028987, 1.490772, 17.769768]], "positions": [[1.727785, 1.959504, 14.008063], [3.44814, 3.518987, 14.580363], [1.728172, 5.058393, 15.472597], [1.727081, 2.764141, 16.252807], [3.471069, 4.296963, 16.953388], [6.942868, 2.005295, 17.781467], [1.752981, 2.055626, 0.857709], [3.497013, 3.611783, 1.389551], [3.484219, 1.23588, 2.482358], [1.743391, 2.021659, 4.114898], [1.742387, 7.4702, 3.558634], [6.927994, 8.219382, 12.909618], [1.736795, 1.973843, 11.823755], [3.45749, 3.533579, 11.220159], [3.465952, 1.218394, 10.37736], [1.737993, 2.780592, 9.582649], [1.73875, 8.228812, 8.817926], [3.477456, 2.00309, 8.058346], [1.740063, 3.565129, 7.272029], [1.740797, 1.236175, 6.491761], [3.479024, 2.779904, 5.760168], [3.477447, 0.482098, 4.946016], [3.419592, 5.850647, 14.051075], [5.2068, 7.481458, 14.752566], [3.457771, 8.980832, 15.446691], [3.452126, 6.660853, 16.288349], [5.204315, 8.20581, 17.012887], [1.725611, 5.892459, 17.790104], [3.493691, 5.946324, 0.882298], [5.231836, 7.521478, 1.417324], [5.226694, 5.116441, 2.487467], [3.482479, 5.90816, 4.120189], [3.479508, 3.585835, 3.558826], [1.731717, 4.338353, 12.911094], [3.414657, 5.857944, 11.781011], [5.214936, 7.495941, 11.050358], [5.215732, 5.066704, 10.374373], [3.458785, 6.677697, 9.550974], [3.484153, 4.327773, 8.830166], [5.217713, 5.891254, 8.070321], [3.477155, 7.457374, 7.257227], [3.481992, 5.120224, 6.499205], [5.219584, 6.663466, 5.767681], [5.220607, 4.367385, 4.950385], [5.206158, 1.991532, 14.016136], [6.965801, 3.518665, 14.581337], [5.205646, 5.050671, 15.452966], [5.205267, 2.760455, 16.251489], [6.938666, 4.297188, 16.953136], [3.464894, 2.005276, 17.781662], [5.231517, 2.054815, 0.857302], [6.966756, 3.611866, 1.389375], [6.969466, 1.236108, 2.482344], [5.221852, 2.023899, 4.107945], [5.220622, 7.471615, 3.574775], [3.495042, 8.217643, 12.90949], [5.215256, 1.999869, 11.812718], [6.972201, 3.534437, 11.220337], [6.96595, 1.218666, 10.37745], [5.216537, 2.778899, 9.584371], [5.217408, 8.239293, 8.774948], [6.957995, 2.002999, 8.058273], [5.218405, 3.56451, 7.270189], [5.219233, 1.240491, 6.471425], [6.960346, 2.77988, 5.760101], [6.963867, 0.482046, 4.945936], [6.995471, 5.849837, 14.052758], [1.728992, 7.437077, 14.603052], [6.953926, 8.980842, 15.446849], [6.958491, 6.660858, 16.288801], [1.726302, 8.19759, 16.963132], [5.203832, 5.893818, 17.774647], [6.968756, 5.946282, 0.882539], [1.753285, 7.509662, 1.392581], [1.748228, 5.115888, 2.487489], [6.96088, 5.908278, 4.120147], [6.962099, 3.585943, 3.558799], [5.211699, 4.256386, 12.910201], [7.013038, 5.859894, 11.782763], [1.736344, 7.455629, 11.195704], [1.736329, 5.068895, 10.34868], [6.97413, 6.677634, 9.551293], [6.949689, 4.32761, 8.829477], [1.739258, 5.884644, 8.053864], [6.960101, 7.457351, 7.257163], [6.956192, 5.120257, 6.499072], [1.741338, 6.664495, 5.759631], [1.74221, 4.368142, 4.953399], [5.210439, 6.47404, 12.900955]]}, "relaxed_by_dft_angstrom": {"symbols": ["Ni", "Ni", "Ni", "Ni", "Ni", "Ni", "Ni", "Ni", "Ni", "Ni", "Ni", "Ni", "Ni", "Ni", "Ni", "Ni", "Ni", "Ni", "Ni", "Ni", "Ni", "Ni", "Ni", "Ni", "Ni", "Ni", "Ni", "Ni", "Ni", "Ni", "Ni", "Ni", "Ni", "Ni", "Ni", "Ni", "Ni", "Ni", "Ni", "Ni", "Ni", "Ni", "Ni", "Ni", "Ni", "Ni", "Ni", "Ni", "Ni", "Ni", "Ni", "Ni", "Ni", "Ni", "Ni", "Ni", "Ni", "Ni", "Ni", "Ni", "Ni", "Ni", "Ni", "Ni", "Ni", "Ni", "Ni", "Ni", "Ni", "Ni", "Ni", "Ni", "Ni", "Ni", "Ni", "Ni", "Ni", "Ni", "Ni", "Ni", "Ni", "Ni", "Ni", "Ni", "Ni", "Ni", "Ni", "Ni", "P"], "cell": [[6.9568, 0.0, 0.0], [0.0, 7.777939, 0.0], [-0.028987, 1.490772, 17.769768]], "positions": [[1.728083, 1.955216, 14.010825], [3.445059, 3.510123, 14.581817], [1.728105, 5.058635, 15.475647], [1.726539, 2.766181, 16.253555], [3.471616, 4.30023, 16.949403], [6.942449, 2.007283, 17.781201], [1.752796, 2.054571, 0.858551], [3.495712, 3.609049, 1.388701], [3.484186, 1.234817, 2.482449], [1.743802, 2.023463, 4.113718], [1.743127, 7.471702, 3.558626], [6.952071, 8.236079, 12.909624], [1.73675, 1.968649, 11.822922], [3.453182, 3.52519, 11.219874], [3.469031, 1.215345, 10.376149], [1.738086, 2.780231, 9.583266], [1.738925, 8.231959, 8.815116], [3.479189, 2.005006, 8.059233], [1.740287, 3.56623, 7.272445], [1.741026, 1.236658, 6.491757], [3.480294, 2.780913, 5.759627], [3.478912, 0.48407, 4.945093], [3.409916, 5.849945, 14.052955], [5.206219, 7.471661, 14.739795], [3.459817, 8.978793, 15.449251], [3.450838, 6.663656, 16.288022], [5.204097, 8.204507, 17.002658], [1.725054, 5.894744, 17.78925], [3.49338, 5.946635, 0.883693], [5.231667, 7.518004, 1.410765], [5.226709, 5.113698, 2.485993], [3.482714, 5.910471, 4.118264], [3.480692, 3.586734, 3.55829], [1.732404, 4.33796, 12.91271], [3.406587, 5.856738, 11.780958], [5.215342, 7.488576, 11.064069], [5.215896, 5.069488, 10.37782], [3.460073, 6.680506, 9.552642], [3.484574, 4.33057, 8.833113], [5.217793, 5.891343, 8.068233], [3.478724, 7.458978, 7.257612], [3.48138, 5.121039, 6.498291], [5.219968, 6.66593, 5.765189], [5.220919, 4.369686, 4.949207], [5.206156, 1.992468, 14.016315], [6.968647, 3.509516, 14.581785], [5.205527, 5.054613, 15.4488], [5.204819, 2.765218, 16.25292], [6.937431, 4.300397, 16.948969], [3.464238, 2.007165, 17.781316], [5.231221, 2.055377, 0.858818], [6.967825, 3.609045, 1.388547], [6.969442, 1.235065, 2.482362], [5.222218, 2.025196, 4.109269], [5.221416, 7.471319, 3.569294], [3.469234, 8.235968, 12.910698], [5.21524, 2.001496, 11.81627], [6.976201, 3.52564, 11.220331], [6.962634, 1.215432, 10.376036], [5.216654, 2.78335, 9.585855], [5.217438, 8.23812, 8.782919], [6.95656, 2.004936, 8.059094], [5.218644, 3.567523, 7.270961], [5.219456, 1.240983, 6.474301], [6.959697, 2.780921, 5.759535], [6.962963, 0.484076, 4.945021], [7.00445, 5.848446, 14.054234], [1.728246, 7.432816, 14.614312], [6.951416, 8.978877, 15.449056], [6.958677, 6.663605, 16.288279], [1.725785, 8.200224, 16.965097], [5.203401, 5.895017, 17.777762], [6.968589, 5.946653, 0.883802], [1.753216, 7.508196, 1.39255], [1.748289, 5.113904, 2.486692], [6.961463, 5.910499, 4.11822], [6.962563, 3.586784, 3.55823], [5.210568, 4.242098, 12.911059], [7.021874, 5.858047, 11.782241], [1.736375, 7.451078, 11.183106], [1.736487, 5.068726, 10.3473], [6.973204, 6.680575, 9.552864], [6.949497, 4.330421, 8.832743], [1.739368, 5.887936, 8.056229], [6.958824, 7.458973, 7.257636], [6.95728, 5.121046, 6.498189], [1.741569, 6.666318, 5.75989], [1.742559, 4.370241, 4.95262], [5.210886, 6.460152, 12.898992]]}}, {"cell": "clean Σ9(221) tilt boundary", "dft_version": "0.2.0", "k_mesh": [5, 5, 2], "energy_eV": -561138.5082560682, "stress_GPa": [[1.4584, -0.0, 0.0], [-0.0, -0.1694, -0.0], [0.0, -0.0, -0.5328]], "total_site_moment_bohr_magnetons": 76.3, "start_made_by": "relaxation in the learned potential PET-OMat", "start_angstrom": {"symbols": ["Ni", "Ni", "Ni", "Ni", "Ni", "Ni", "Ni", "Ni", "Ni", "Ni", "Ni", "Ni", "Ni", "Ni", "Ni", "Ni", "Ni", "Ni", "Ni", "Ni", "Ni", "Ni", "Ni", "Ni", "Ni", "Ni", "Ni", "Ni", "Ni", "Ni", "Ni", "Ni", "Ni", "Ni", "Ni", "Ni", "Ni", "Ni", "Ni", "Ni", "Ni", "Ni", "Ni", "Ni", "Ni", "Ni", "Ni", "Ni", "Ni", "Ni", "Ni", "Ni", "Ni", "Ni", "Ni", "Ni", "Ni", "Ni", "Ni", "Ni", "Ni", "Ni", "Ni", "Ni", "Ni", "Ni", "Ni", "Ni", "Ni", "Ni", "Ni", "Ni", "Ni", "Ni", "Ni", "Ni", "Ni", "Ni", "Ni", "Ni", "Ni", "Ni", "Ni", "Ni", "Ni", "Ni", "Ni", "Ni", "Ni", "Ni", "Ni", "Ni", "Ni", "Ni", "Ni", "Ni"], "cell": [[7.378801, -0.0, -0.0], [0.0, 7.378801, -0.0], [0.0, 0.0, 19.057389]], "positions": [[3.07473, 4.954453, 14.376013], [4.304531, 1.265053, 15.427289], [3.07473, 3.251976, 15.909833], [4.304531, 5.379614, 16.408877], [3.07473, 7.372618, 17.054974], [4.304531, 2.057032, 17.678856], [3.07473, 4.133414, 18.191449], [4.304531, 6.157367, 18.790021], [0.61513, 0.814702, 0.331964], [1.84493, 2.904012, 0.885254], [0.61513, 4.940148, 1.484586], [1.84493, 6.964101, 2.083158], [0.61513, 1.661682, 2.595752], [1.84493, 3.724896, 3.219634], [0.61513, 5.717901, 3.86573], [1.84493, 0.466738, 4.364774], [1.84493, 6.941376, 13.893469], [3.07473, 1.690213, 13.394425], [1.84493, 3.683218, 12.748328], [3.07473, 5.746432, 12.124446], [1.84493, 0.444014, 11.611853], [3.07473, 2.467966, 11.013281], [1.84493, 4.504102, 10.413949], [3.07473, 6.593412, 9.860659], [1.84493, 1.250748, 9.261327], [3.07473, 3.2747, 8.662755], [1.84493, 5.351082, 8.150161], [3.07473, 0.035496, 7.526279], [1.84493, 2.0285, 6.880183], [3.07473, 4.156139, 6.381139], [1.84493, 6.143061, 5.898594], [3.07473, 2.453661, 4.847318], [5.534331, 4.954453, 14.376013], [6.764131, 1.265053, 15.427289], [5.534331, 3.251976, 15.909833], [6.764131, 5.379614, 16.408877], [5.534331, 7.372618, 17.054974], [6.764131, 2.057032, 17.678856], [5.534331, 4.133414, 18.191449], [6.764131, 6.157367, 18.790021], [3.07473, 0.814702, 0.331964], [4.304531, 2.904012, 0.885254], [3.07473, 4.940148, 1.484586], [4.304531, 6.964101, 2.083158], [3.07473, 1.661682, 2.595752], [4.304531, 3.724896, 3.219634], [3.07473, 5.717901, 3.86573], [4.304531, 0.466738, 4.364774], [4.304531, 6.941376, 13.893469], [5.534331, 1.690213, 13.394425], [4.304531, 3.683218, 12.748328], [5.534331, 5.746432, 12.124446], [4.304531, 0.444014, 11.611853], [5.534331, 2.467966, 11.013281], [4.304531, 4.504102, 10.413949], [5.534331, 6.593412, 9.860659], [4.304531, 1.250748, 9.261327], [5.534331, 3.2747, 8.662755], [4.304531, 5.351082, 8.150161], [5.534331, 0.035496, 7.526279], [4.304531, 2.0285, 6.880183], [5.534331, 4.156139, 6.381139], [4.304531, 6.143061, 5.898594], [5.534331, 2.453661, 4.847318], [0.61513, 4.954453, 14.376013], [1.84493, 1.265053, 15.427289], [0.61513, 3.251976, 15.909833], [1.84493, 5.379614, 16.408877], [0.61513, 7.372618, 17.054974], [1.84493, 2.057032, 17.678856], [0.61513, 4.133414, 18.191449], [1.84493, 6.157367, 18.790021], [5.534331, 0.814702, 0.331964], [6.764131, 2.904012, 0.885254], [5.534331, 4.940148, 1.484586], [6.764131, 6.964101, 2.083158], [5.534331, 1.661682, 2.595752], [6.764131, 3.724896, 3.219634], [5.534331, 5.717901, 3.86573], [6.764131, 0.466738, 4.364774], [6.764131, 6.941376, 13.893469], [0.61513, 1.690213, 13.394425], [6.764131, 3.683218, 12.748328], [0.61513, 5.746432, 12.124446], [6.764131, 0.444014, 11.611853], [0.61513, 2.467966, 11.013281], [6.764131, 4.504102, 10.413949], [0.61513, 6.593412, 9.860659], [6.764131, 1.250748, 9.261327], [0.61513, 3.2747, 8.662755], [6.764131, 5.351082, 8.150161], [0.61513, 0.035496, 7.526279], [6.764131, 2.0285, 6.880183], [0.61513, 4.156139, 6.381139], [6.764131, 6.143061, 5.898594], [0.61513, 2.453661, 4.847318]]}, "relaxed_by_dft_angstrom": {"symbols": ["Ni", "Ni", "Ni", "Ni", "Ni", "Ni", "Ni", "Ni", "Ni", "Ni", "Ni", "Ni", "Ni", "Ni", "Ni", "Ni", "Ni", "Ni", "Ni", "Ni", "Ni", "Ni", "Ni", "Ni", "Ni", "Ni", "Ni", "Ni", "Ni", "Ni", "Ni", "Ni", "Ni", "Ni", "Ni", "Ni", "Ni", "Ni", "Ni", "Ni", "Ni", "Ni", "Ni", "Ni", "Ni", "Ni", "Ni", "Ni", "Ni", "Ni", "Ni", "Ni", "Ni", "Ni", "Ni", "Ni", "Ni", "Ni", "Ni", "Ni", "Ni", "Ni", "Ni", "Ni", "Ni", "Ni", "Ni", "Ni", "Ni", "Ni", "Ni", "Ni", "Ni", "Ni", "Ni", "Ni", "Ni", "Ni", "Ni", "Ni", "Ni", "Ni", "Ni", "Ni", "Ni", "Ni", "Ni", "Ni", "Ni", "Ni", "Ni", "Ni", "Ni", "Ni", "Ni", "Ni"], "cell": [[7.378801, 0.0, 0.0], [0.0, 7.378801, 0.0], [0.0, 0.0, 19.057389]], "positions": [[3.07473, 4.957067, 14.374823], [4.304531, 1.267666, 15.428479], [3.07473, 3.258985, 15.918489], [4.304531, 5.375549, 16.419784], [3.07473, 7.376169, 17.06123], [4.304531, 2.056796, 17.678115], [3.07473, 4.130511, 18.196071], [4.304531, 6.160526, 18.795124], [0.61513, 0.817953, 0.330651], [1.84493, 2.90076, 0.886568], [0.61513, 4.936989, 1.479484], [1.84493, 6.967003, 2.078536], [0.61513, 1.661918, 2.596492], [1.84493, 3.721346, 3.213377], [0.61513, 5.721965, 3.854824], [1.84493, 0.459728, 4.356119], [1.84493, 6.948386, 13.884813], [3.07473, 1.686149, 13.383518], [1.84493, 3.686769, 12.742072], [3.07473, 5.746197, 12.125187], [1.84493, 0.441111, 11.607231], [3.07473, 2.471125, 11.008178], [1.84493, 4.507354, 10.415262], [3.07473, 6.590161, 9.859345], [1.84493, 1.247589, 9.266429], [3.07473, 3.277603, 8.667377], [1.84493, 5.351318, 8.149421], [3.07473, 0.031945, 7.532536], [1.84493, 2.032565, 6.891089], [3.07473, 4.149129, 6.389794], [1.84493, 6.140448, 5.899784], [3.07473, 2.451047, 4.846129], [5.534331, 4.957067, 14.374823], [6.764131, 1.267666, 15.428479], [5.534331, 3.258985, 15.918489], [6.764131, 5.375549, 16.419784], [5.534331, 7.376169, 17.06123], [6.764131, 2.056796, 17.678115], [5.534331, 4.130511, 18.196071], [6.764131, 6.160526, 18.795124], [3.07473, 0.817953, 0.330651], [4.304531, 2.90076, 0.886568], [3.07473, 4.936989, 1.479484], [4.304531, 6.967003, 2.078536], [3.07473, 1.661918, 2.596492], [4.304531, 3.721346, 3.213377], [3.07473, 5.721965, 3.854824], [4.304531, 0.459728, 4.356119], [4.304531, 6.948386, 13.884813], [5.534331, 1.686149, 13.383518], [4.304531, 3.686769, 12.742072], [5.534331, 5.746197, 12.125187], [4.304531, 0.441111, 11.607231], [5.534331, 2.471125, 11.008178], [4.304531, 4.507354, 10.415262], [5.534331, 6.590161, 9.859345], [4.304531, 1.247589, 9.266429], [5.534331, 3.277603, 8.667377], [4.304531, 5.351318, 8.149421], [5.534331, 0.031945, 7.532536], [4.304531, 2.032565, 6.891089], [5.534331, 4.149129, 6.389794], [4.304531, 6.140448, 5.899784], [5.534331, 2.451047, 4.846129], [0.61513, 4.957067, 14.374823], [1.84493, 1.267666, 15.428479], [0.61513, 3.258985, 15.918489], [1.84493, 5.375549, 16.419784], [0.61513, 7.376169, 17.06123], [1.84493, 2.056796, 17.678115], [0.61513, 4.130511, 18.196071], [1.84493, 6.160526, 18.795124], [5.534331, 0.817953, 0.330651], [6.764131, 2.90076, 0.886568], [5.534331, 4.936989, 1.479484], [6.764131, 6.967003, 2.078536], [5.534331, 1.661918, 2.596492], [6.764131, 3.721346, 3.213377], [5.534331, 5.721965, 3.854824], [6.764131, 0.459728, 4.356119], [6.764131, 6.948386, 13.884813], [0.61513, 1.686149, 13.383518], [6.764131, 3.686769, 12.742072], [0.61513, 5.746197, 12.125187], [6.764131, 0.441111, 11.607231], [0.61513, 2.471125, 11.008178], [6.764131, 4.507354, 10.415262], [0.61513, 6.590161, 9.859345], [6.764131, 1.247589, 9.266429], [0.61513, 3.277603, 8.667377], [6.764131, 5.351318, 8.149421], [0.61513, 0.031945, 7.532536], [6.764131, 2.032565, 6.891089], [0.61513, 4.149129, 6.389794], [6.764131, 6.140448, 5.899784], [0.61513, 2.451047, 4.846129]]}}, {"cell": "Σ9(221) tilt boundary with one P", "site": "in place of one Ni, 0.1 Å from site 1, with like sites only 2.46 Å apart, 10 neighbours at 2.19–2.48 Å and the next at 3.39", "energy_from_the_grain_eV": -0.909, "dft_version": "0.2.0", "k_mesh": [5, 5, 2], "energy_eV": -556054.1270763322, "stress_GPa": [[1.3982, -0.0, -0.0], [-0.0, -0.0014, 0.3604], [-0.0, 0.3604, 0.3548]], "total_site_moment_bohr_magnetons": 73.89, "start_made_by": "relaxation in the learned potential PET-OMat", "start_angstrom": {"symbols": ["Ni", "Ni", "Ni", "Ni", "Ni", "Ni", "Ni", "Ni", "Ni", "Ni", "Ni", "Ni", "Ni", "Ni", "Ni", "Ni", "Ni", "Ni", "Ni", "Ni", "Ni", "Ni", "Ni", "Ni", "Ni", "Ni", "Ni", "Ni", "Ni", "Ni", "Ni", "Ni", "Ni", "Ni", "Ni", "Ni", "Ni", "Ni", "Ni", "Ni", "Ni", "Ni", "Ni", "Ni", "Ni", "Ni", "Ni", "Ni", "Ni", "Ni", "Ni", "Ni", "Ni", "Ni", "Ni", "Ni", "Ni", "Ni", "Ni", "Ni", "Ni", "Ni", "Ni", "P", "Ni", "Ni", "Ni", "Ni", "Ni", "Ni", "Ni", "Ni", "Ni", "Ni", "Ni", "Ni", "Ni", "Ni", "Ni", "Ni", "Ni", "Ni", "Ni", "Ni", "Ni", "Ni", "Ni", "Ni", "Ni", "Ni", "Ni", "Ni", "Ni", "Ni", "Ni", "Ni"], "cell": [[7.378801, 0.0, 0.0], [0.0, 7.378801, 0.0], [0.0, 0.0, 19.057389]], "positions": [[3.077576, 4.947611, 14.37645], [4.306544, 1.277846, 15.435784], [3.076054, 3.269469, 15.936152], [4.30652, 5.395724, 16.425624], [3.075676, 7.394466, 17.0791], [4.305937, 2.078832, 17.697721], [3.077914, 4.154757, 18.210425], [4.308126, 6.184729, 18.815036], [0.615313, 0.846435, 0.346305], [1.845874, 2.934276, 0.895543], [0.608664, 4.963862, 1.501858], [1.845874, 6.998343, 2.091632], [0.628191, 1.696327, 2.607302], [1.845874, 3.761222, 3.216999], [0.620549, 5.76561, 3.855745], [1.845874, 0.484191, 4.383481], [1.845874, 6.940395, 13.8903], [3.075796, 1.67185, 13.381662], [1.845874, 3.673534, 12.743536], [3.07803, 5.731049, 12.124241], [1.845874, 0.421793, 11.60345], [3.07618, 2.45461, 11.004841], [1.845874, 4.489763, 10.417694], [3.081665, 6.570974, 9.856055], [1.845874, 1.226634, 9.266502], [3.078101, 3.251794, 8.661527], [1.845874, 5.339637, 8.163757], [3.078713, 0.010957, 7.534647], [1.845874, 2.006029, 6.893127], [3.061384, 4.148543, 6.422234], [1.845874, 6.132591, 5.903273], [3.052913, 2.494778, 4.848284], [5.535275, 4.945846, 14.375568], [6.764006, 1.277846, 15.435784], [5.535275, 3.272139, 15.943502], [6.76403, 5.395724, 16.425624], [5.535275, 7.397126, 17.079657], [6.764613, 2.078832, 17.697721], [5.535275, 4.154827, 18.22122], [6.762423, 6.184729, 18.815036], [3.076436, 0.846435, 0.346305], [4.307307, 2.933258, 0.920453], [3.083085, 4.963862, 1.501858], [4.302596, 7.00881, 2.097987], [3.063558, 1.696327, 2.607302], [4.32904, 3.75534, 3.315778], [3.0712, 5.76561, 3.855745], [4.301477, 0.516283, 4.422948], [4.306628, 6.943302, 13.890104], [5.535275, 1.675135, 13.378355], [4.306021, 3.674085, 12.736097], [5.535275, 5.731306, 12.120855], [4.306889, 0.427343, 11.603519], [5.535275, 2.458291, 10.991111], [4.309245, 4.48547, 10.39847], [5.535275, 6.569265, 9.853735], [4.308541, 1.234279, 9.254252], [5.535275, 3.254041, 8.597308], [4.320751, 5.315959, 8.127778], [5.535275, -0.002654, 7.544507], [4.312973, 1.987066, 6.821966], [5.535275, 4.064887, 6.134711], [4.305272, 6.124296, 5.90127], [5.535275, 2.350874, 4.817261], [0.614172, 4.947611, 14.37645], [1.845874, 1.274533, 15.433451], [0.615694, 3.269469, 15.936152], [1.845874, 5.394661, 16.422379], [0.616073, 7.394466, 17.0791], [1.845874, 2.077002, 17.688775], [0.613835, 4.154757, 18.210425], [1.845874, 6.180509, 18.813127], [5.535275, 0.848647, 0.353351], [6.763243, 2.933258, 0.920453], [5.535275, 4.964046, 1.52043], [6.767953, 7.00881, 2.097987], [5.535275, 1.70237, 2.641592], [6.74151, 3.75534, 3.315778], [5.535275, 5.810861, 3.854359], [6.769073, 0.516283, 4.422948], [6.763922, 6.943302, 13.890104], [0.615953, 1.67185, 13.381662], [6.764528, 3.674085, 12.736097], [0.613719, 5.731049, 12.124241], [6.763661, 0.427343, 11.603519], [0.615569, 2.45461, 11.004841], [6.761305, 4.48547, 10.39847], [0.610084, 6.570974, 9.856055], [6.762008, 1.234279, 9.254252], [0.613647, 3.251794, 8.661527], [6.749798, 5.315959, 8.127778], [0.613036, 0.010957, 7.534647], [6.757577, 1.987066, 6.821966], [0.630365, 4.148543, 6.422234], [6.765278, 6.124296, 5.90127], [0.638835, 2.494778, 4.848284]]}, "relaxed_by_dft_angstrom": {"symbols": ["Ni", "Ni", "Ni", "Ni", "Ni", "Ni", "Ni", "Ni", "Ni", "Ni", "Ni", "Ni", "Ni", "Ni", "Ni", "Ni", "Ni", "Ni", "Ni", "Ni", "Ni", "Ni", "Ni", "Ni", "Ni", "Ni", "Ni", "Ni", "Ni", "Ni", "Ni", "Ni", "Ni", "Ni", "Ni", "Ni", "Ni", "Ni", "Ni", "Ni", "Ni", "Ni", "Ni", "Ni", "Ni", "Ni", "Ni", "Ni", "Ni", "Ni", "Ni", "Ni", "Ni", "Ni", "Ni", "Ni", "Ni", "Ni", "Ni", "Ni", "Ni", "Ni", "Ni", "P", "Ni", "Ni", "Ni", "Ni", "Ni", "Ni", "Ni", "Ni", "Ni", "Ni", "Ni", "Ni", "Ni", "Ni", "Ni", "Ni", "Ni", "Ni", "Ni", "Ni", "Ni", "Ni", "Ni", "Ni", "Ni", "Ni", "Ni", "Ni", "Ni", "Ni", "Ni", "Ni"], "cell": [[7.378801, 0.0, 0.0], [0.0, 7.378801, 0.0], [0.0, 0.0, 19.057389]], "positions": [[3.076969, 4.947656, 14.375182], [4.30626, 1.279941, 15.43412], [3.076125, 3.271613, 15.936225], [4.305728, 5.396826, 16.423955], [3.075159, 7.396039, 17.077935], [4.305687, 2.079911, 17.695805], [3.0779, 4.156832, 18.210022], [4.307295, 6.186907, 18.811507], [0.614507, 0.848461, 0.345834], [1.845874, 2.938557, 0.895814], [0.607325, 4.965149, 1.502671], [1.845874, 7.000853, 2.095004], [0.630946, 1.69871, 2.605645], [1.845874, 3.765798, 3.218229], [0.622059, 5.770665, 3.855509], [1.845874, 0.482552, 4.385377], [1.845874, 6.941135, 13.890816], [3.075782, 1.671282, 13.380778], [1.845874, 3.673136, 12.742392], [3.076818, 5.731322, 12.123779], [1.845874, 0.42181, 11.60356], [3.076589, 2.453149, 11.003938], [1.845874, 4.488565, 10.415064], [3.080043, 6.570889, 9.854389], [1.845874, 1.227209, 9.264178], [3.079311, 3.252466, 8.661154], [1.845874, 5.336438, 8.158604], [3.078558, 0.00819, 7.532442], [1.845874, 2.000255, 6.890104], [3.061438, 4.143598, 6.416549], [1.845874, 6.129688, 5.902297], [3.05513, 2.487475, 4.84539], [5.535275, 4.946329, 14.375934], [6.764289, 1.279941, 15.43412], [5.535275, 3.27283, 15.942854], [6.764822, 5.396826, 16.423955], [5.535275, 7.398921, 17.077741], [6.764863, 2.079911, 17.695805], [5.535275, 4.158408, 18.216558], [6.763255, 6.186907, 18.811507], [3.077242, 0.848461, 0.345834], [4.310005, 2.933028, 0.916235], [3.084423, 4.965149, 1.502671], [4.304112, 7.006046, 2.094197], [3.060803, 1.69871, 2.605645], [4.324229, 3.757475, 3.301159], [3.069689, 5.770665, 3.855509], [4.301369, 0.51322, 4.420145], [4.30608, 6.942279, 13.890589], [5.535275, 1.6727, 13.375446], [4.305888, 3.673393, 12.737083], [5.535275, 5.731498, 12.122655], [4.306497, 0.425714, 11.603249], [5.535275, 2.455324, 10.991698], [4.30879, 4.485569, 10.404659], [5.535275, 6.567222, 9.855726], [4.308578, 1.23113, 9.251554], [5.535275, 3.254258, 8.615381], [4.315578, 5.315974, 8.134925], [5.535275, -0.007204, 7.542809], [4.308199, 1.984675, 6.831111], [5.535275, 4.071262, 6.212279], [4.307361, 6.116967, 5.898088], [5.535275, 2.378086, 4.827427], [0.61478, 4.947656, 14.375182], [1.845874, 1.277646, 15.433696], [0.615624, 3.271613, 15.936225], [1.845874, 5.397206, 16.420201], [0.61659, 7.396039, 17.077935], [1.845874, 2.079363, 17.689735], [0.613849, 4.156832, 18.210022], [1.845874, 6.18184, 18.816379], [5.535275, 0.848973, 0.351531], [6.760545, 2.933028, 0.916235], [5.535275, 4.961815, 1.509415], [6.766437, 7.006046, 2.094197], [5.535275, 1.699296, 2.638581], [6.746321, 3.757475, 3.301159], [5.535275, 5.806678, 3.848643], [6.769181, 0.51322, 4.420145], [6.764469, 6.942279, 13.890589], [0.615966, 1.671282, 13.380778], [6.764662, 3.673393, 12.737083], [0.61493, 5.731322, 12.123779], [6.764053, 0.425714, 11.603249], [0.615159, 2.453149, 11.003938], [6.76176, 4.485569, 10.404659], [0.611706, 6.570889, 9.854389], [6.761972, 1.23113, 9.251554], [0.612437, 3.252466, 8.661154], [6.754972, 5.315974, 8.134925], [0.613191, 0.00819, 7.532442], [6.762351, 1.984675, 6.831111], [0.630311, 4.143598, 6.416549], [6.763189, 6.116967, 5.898088], [0.636619, 2.487475, 4.84539]]}}, {"cell": "Σ9(221) tilt boundary with one P", "site": "interstitial, with like sites only 2.46 Å apart, 8 neighbours at 2.06–2.25 Å and the next at 3.08", "energy_from_the_grain_eV": -0.887, "dft_version": "0.2.0", "k_mesh": [5, 5, 2], "energy_eV": -561899.2796948839, "stress_GPa": [[-0.0977, -0.0, -0.0], [-0.0, -1.8368, 0.0012], [-0.0, 0.0012, -3.7848]], "total_site_moment_bohr_magnetons": 73.89, "start_made_by": "relaxation in the learned potential PET-OMat", "start_angstrom": {"symbols": ["Ni", "Ni", "Ni", "Ni", "Ni", "Ni", "Ni", "Ni", "Ni", "Ni", "Ni", "Ni", "Ni", "Ni", "Ni", "Ni", "Ni", "Ni", "Ni", "Ni", "Ni", "Ni", "Ni", "Ni", "Ni", "Ni", "Ni", "Ni", "Ni", "Ni", "Ni", "Ni", "Ni", "Ni", "Ni", "Ni", "Ni", "Ni", "Ni", "Ni", "Ni", "Ni", "Ni", "Ni", "Ni", "Ni", "Ni", "Ni", "Ni", "Ni", "Ni", "Ni", "Ni", "Ni", "Ni", "Ni", "Ni", "Ni", "Ni", "Ni", "Ni", "Ni", "Ni", "Ni", "Ni", "Ni", "Ni", "Ni", "Ni", "Ni", "Ni", "Ni", "Ni", "Ni", "Ni", "Ni", "Ni", "Ni", "Ni", "Ni", "Ni", "Ni", "Ni", "Ni", "Ni", "Ni", "Ni", "Ni", "Ni", "Ni", "Ni", "Ni", "Ni", "Ni", "Ni", "Ni", "P"], "cell": [[7.378801, 0.0, 0.0], [0.0, 7.378801, 0.0], [0.0, 0.0, 19.057389]], "positions": [[3.075204, 4.965645, 14.399331], [4.307791, 1.284581, 15.427793], [3.075204, 3.261168, 15.907032], [4.306598, 5.380672, 16.413396], [3.075204, 7.379941, 17.030661], [4.307678, 2.06264, 17.654458], [3.075204, 4.131185, 18.16859], [4.305095, 6.158189, 18.754241], [0.612115, 0.819848, 0.296561], [1.841096, 2.907679, 0.841188], [0.610992, 4.94048, 1.446799], [1.848757, 6.949427, 1.994561], [0.601073, 1.688144, 2.535554], [1.83226, 3.718763, 3.156299], [0.608628, 5.697139, 3.845674], [1.768606, 0.438605, 4.166903], [1.844343, 6.951905, 13.922214], [3.075204, 1.687941, 13.407219], [1.842794, 3.686765, 12.785998], [3.075204, 5.736059, 12.189619], [1.843052, 0.440254, 11.655655], [3.075204, 2.475378, 11.065419], [1.842327, 4.502152, 10.467366], [3.075204, 6.558708, 9.972506], [1.834524, 1.260078, 9.354626], [3.075204, 3.281188, 8.733472], [1.832882, 5.326135, 8.201867], [3.075204, -0.033179, 7.778979], [1.822594, 2.090547, 6.965525], [3.075204, 4.194062, 6.444852], [1.823338, 6.173878, 5.912258], [3.075204, 2.567827, 4.809149], [5.537453, 4.975096, 14.387721], [6.764605, 1.280142, 15.427022], [5.536128, 3.266629, 15.899532], [6.764605, 5.383957, 16.415913], [5.535904, 7.380008, 17.039288], [6.764605, 2.063732, 17.655466], [5.535659, 4.136683, 18.167726], [6.764605, 6.165959, 18.775431], [3.075204, 0.820261, 0.281099], [4.309313, 2.907679, 0.841188], [3.075204, 4.929003, 1.438098], [4.301652, 6.949427, 1.994561], [3.075204, 1.682145, 2.514932], [4.318148, 3.718763, 3.156299], [3.075204, 5.687687, 3.824799], [4.381803, 0.438605, 4.166903], [4.306066, 6.951905, 13.922214], [5.537083, 1.689465, 13.399971], [4.307614, 3.686765, 12.785998], [5.534149, 5.752132, 12.15447], [4.307357, 0.440254, 11.655655], [5.540114, 2.479865, 11.052549], [4.308082, 4.502152, 10.467366], [5.533189, 6.589238, 9.89365], [4.315885, 1.260078, 9.354626], [5.54696, 3.284222, 8.715557], [4.317527, 5.326135, 8.201867], [5.555816, 0.034396, 7.596309], [4.327815, 2.090547, 6.965525], [5.540421, 4.157295, 6.412089], [4.327071, 6.173878, 5.912258], [5.549448, 2.473681, 4.830207], [0.612956, 4.975096, 14.387721], [1.842617, 1.284581, 15.427793], [0.61428, 3.266629, 15.899532], [1.843811, 5.380672, 16.413396], [0.614505, 7.380008, 17.039288], [1.842731, 2.06264, 17.654458], [0.61475, 4.136683, 18.167726], [1.845314, 6.158189, 18.754241], [5.538293, 0.819848, 0.296561], [6.764605, 2.916479, 0.839424], [5.539417, 4.94048, 1.446799], [6.764605, 6.968466, 2.067225], [5.549336, 1.688144, 2.535554], [6.764605, 3.721538, 3.178381], [5.541781, 5.697139, 3.845674], [6.764605, 0.466382, 4.331909], [6.764605, 6.956687, 13.904194], [0.613326, 1.689465, 13.399971], [6.764605, 3.693463, 12.778036], [0.61626, 5.752132, 12.15447], [6.764605, 0.441905, 11.632661], [0.610295, 2.479865, 11.052549], [6.764605, 4.520256, 10.457192], [0.61722, 6.589238, 9.89365], [6.764605, 1.257265, 9.309022], [0.603449, 3.284222, 8.715557], [6.764605, 5.349718, 8.172751], [0.594593, 0.034396, 7.596309], [6.764605, 2.038971, 6.910046], [0.609987, 4.157295, 6.412089], [6.764605, 6.160815, 5.910533], [0.60096, 2.473681, 4.830207], [3.075204, 0.657235, 5.823778]]}, "relaxed_by_dft_angstrom": {"symbols": ["Ni", "Ni", "Ni", "Ni", "Ni", "Ni", "Ni", "Ni", "Ni", "Ni", "Ni", "Ni", "Ni", "Ni", "Ni", "Ni", "Ni", "Ni", "Ni", "Ni", "Ni", "Ni", "Ni", "Ni", "Ni", "Ni", "Ni", "Ni", "Ni", "Ni", "Ni", "Ni", "Ni", "Ni", "Ni", "Ni", "Ni", "Ni", "Ni", "Ni", "Ni", "Ni", "Ni", "Ni", "Ni", "Ni", "Ni", "Ni", "Ni", "Ni", "Ni", "Ni", "Ni", "Ni", "Ni", "Ni", "Ni", "Ni", "Ni", "Ni", "Ni", "Ni", "Ni", "Ni", "Ni", "Ni", "Ni", "Ni", "Ni", "Ni", "Ni", "Ni", "Ni", "Ni", "Ni", "Ni", "Ni", "Ni", "Ni", "Ni", "Ni", "Ni", "Ni", "Ni", "Ni", "Ni", "Ni", "Ni", "Ni", "Ni", "Ni", "Ni", "Ni", "Ni", "Ni", "Ni", "P"], "cell": [[7.378801, 0.0, 0.0], [0.0, 7.378801, 0.0], [0.0, 0.0, 19.057389]], "positions": [[3.075204, 4.967144, 14.39982], [4.307538, 1.284064, 15.427503], [3.075204, 3.259916, 15.906125], [4.307233, 5.379087, 16.4129], [3.075204, 7.379611, 17.029977], [4.306912, 2.061814, 17.656151], [3.075204, 4.130747, 18.169129], [4.305997, 6.156341, 18.752781], [0.613032, 0.819146, 0.295779], [1.840102, 2.908548, 0.843626], [0.610395, 4.937793, 1.447165], [1.847508, 6.948764, 1.989797], [0.6014, 1.684633, 2.535322], [1.831991, 3.721214, 3.163217], [0.611587, 5.698687, 3.840646], [1.769939, 0.436489, 4.171658], [1.844878, 6.952451, 13.919879], [3.075204, 1.688015, 13.405155], [1.842884, 3.688402, 12.785861], [3.075204, 5.737534, 12.188356], [1.843602, 0.442719, 11.653778], [3.075204, 2.478868, 11.064354], [1.841874, 4.505978, 10.467412], [3.075204, 6.562048, 9.972013], [1.836983, 1.258413, 9.351493], [3.075204, 3.284757, 8.738388], [1.832534, 5.329919, 8.206016], [3.075204, -0.035735, 7.768555], [1.823166, 2.093672, 6.969756], [3.075204, 4.185699, 6.45003], [1.819442, 6.163114, 5.911055], [3.075204, 2.568946, 4.8081], [5.537323, 4.975636, 14.388245], [6.764605, 1.281146, 15.426813], [5.535702, 3.265415, 15.898549], [6.764605, 5.384017, 16.413812], [5.535494, 7.380428, 17.038268], [6.764605, 2.063214, 17.655234], [5.535899, 4.136273, 18.166425], [6.764605, 6.165253, 18.772016], [3.075204, 0.819067, 0.281918], [4.310307, 2.908548, 0.843626], [3.075204, 4.930107, 1.440119], [4.302901, 6.948764, 1.989797], [3.075204, 1.682791, 2.514675], [4.318418, 3.721214, 3.163217], [3.075204, 5.699479, 3.81513], [4.380469, 0.436489, 4.171658], [4.305531, 6.952451, 13.919879], [5.536984, 1.692317, 13.401158], [4.307524, 3.688402, 12.785861], [5.534587, 5.753774, 12.156223], [4.306806, 0.442719, 11.653778], [5.539322, 2.480512, 11.052221], [4.308535, 4.505978, 10.467412], [5.534648, 6.592875, 9.896596], [4.313426, 1.258413, 9.351493], [5.543817, 3.285905, 8.718907], [4.317874, 5.329919, 8.206016], [5.560997, 0.035096, 7.591694], [4.327242, 2.093672, 6.969756], [5.540446, 4.153453, 6.417963], [4.330967, 6.163114, 5.911055], [5.549133, 2.468674, 4.829958], [0.613086, 4.975636, 14.388245], [1.84287, 1.284064, 15.427503], [0.614707, 3.265415, 15.898549], [1.843175, 5.379087, 16.4129], [0.614915, 7.380428, 17.038268], [1.843496, 2.061814, 17.656151], [0.61451, 4.136273, 18.166425], [1.844412, 6.156341, 18.752781], [5.537376, 0.819146, 0.295779], [6.764605, 2.915087, 0.838727], [5.540014, 4.937793, 1.447165], [6.764605, 6.96842, 2.060195], [5.549009, 1.684633, 2.535322], [6.764605, 3.721428, 3.180017], [5.538821, 5.698687, 3.840646], [6.764605, 0.459967, 4.328743], [6.764605, 6.956906, 13.908009], [0.613425, 1.692317, 13.401158], [6.764605, 3.695089, 12.777536], [0.615822, 5.753774, 12.156223], [6.764605, 0.445051, 11.63642], [0.611087, 2.480512, 11.052221], [6.764605, 4.521726, 10.459253], [0.615761, 6.592875, 9.896596], [6.764605, 1.259352, 9.306201], [0.606592, 3.285905, 8.718907], [6.764605, 5.350536, 8.174673], [0.589411, 0.035096, 7.591694], [6.764605, 2.047144, 6.914834], [0.609963, 4.153453, 6.417963], [6.764605, 6.151154, 5.905793], [0.601276, 2.468674, 4.829958], [3.075204, 0.653468, 5.824626]]}}, {"cell": "Σ9(221) tilt boundary with one P", "site": "in place of one Ni, 0.2 Å from site 2, with like sites only 2.46 Å apart, 10 neighbours at 2.19–2.56 Å and the next at 3.24", "energy_from_the_grain_eV": -0.574, "dft_version": "0.2.0", "k_mesh": [5, 5, 2], "energy_eV": -556053.8010210659, "stress_GPa": [[1.4635, -0.0, -0.0], [-0.0, 0.1259, -0.6827], [-0.0, -0.6827, -0.3838]], "total_site_moment_bohr_magnetons": 74.0, "start_made_by": "relaxation in the learned potential PET-OMat", "start_angstrom": {"symbols": ["Ni", "Ni", "Ni", "Ni", "Ni", "Ni", "Ni", "Ni", "Ni", "Ni", "Ni", "Ni", "Ni", "Ni", "Ni", "Ni", "Ni", "Ni", "Ni", "Ni", "Ni", "Ni", "Ni", "Ni", "Ni", "Ni", "Ni", "Ni", "Ni", "Ni", "Ni", "Ni", "Ni", "Ni", "Ni", "Ni", "Ni", "Ni", "Ni", "Ni", "Ni", "Ni", "Ni", "Ni", "Ni", "Ni", "Ni", "Ni", "Ni", "Ni", "Ni", "Ni", "Ni", "Ni", "Ni", "Ni", "Ni", "Ni", "Ni", "Ni", "Ni", "Ni", "Ni", "Ni", "Ni", "Ni", "P", "Ni", "Ni", "Ni", "Ni", "Ni", "Ni", "Ni", "Ni", "Ni", "Ni", "Ni", "Ni", "Ni", "Ni", "Ni", "Ni", "Ni", "Ni", "Ni", "Ni", "Ni", "Ni", "Ni", "Ni", "Ni", "Ni", "Ni", "Ni", "Ni"], "cell": [[7.378801, 0.0, 0.0], [0.0, 7.378801, 0.0], [0.0, 0.0, 19.057389]], "positions": [[3.093152, 4.910946, 14.34343], [4.305475, 1.387931, 15.401281], [3.045322, 3.349205, 15.979702], [4.305475, 5.457255, 16.387372], [3.077683, 7.464758, 17.027642], [4.305475, 2.11834, 17.684781], [3.089205, 4.212251, 18.218781], [4.305475, 6.241457, 18.773577], [0.616074, 0.871296, 0.338343], [1.843626, 2.960889, 0.892996], [0.616074, 5.000815, 1.468614], [1.845734, 7.024023, 2.078542], [0.616074, 1.706892, 2.60391], [1.845283, 3.772291, 3.209255], [0.616074, 5.773482, 3.836951], [1.845524, 0.489179, 4.386002], [1.825134, 6.878995, 13.999933], [3.07277, 1.600241, 13.344934], [1.854964, 3.613413, 12.724671], [3.075444, 5.708288, 12.143987], [1.8462, 0.36009, 11.616556], [3.075393, 2.406689, 10.993468], [1.843152, 4.464779, 10.43362], [3.075916, 6.542531, 9.864272], [1.845409, 1.192277, 9.259535], [3.07442, 3.232996, 8.673156], [1.845269, 5.316864, 8.163646], [3.075903, -0.009952, 7.525472], [1.844957, 1.990573, 6.876371], [3.074613, 4.126928, 6.421173], [1.844496, 6.107428, 5.891163], [3.074945, 2.4897, 4.839086], [5.517798, 4.910946, 14.34343], [6.788582, 1.403918, 15.393139], [5.565627, 3.349205, 15.979702], [6.749836, 5.476318, 16.388302], [5.533266, 7.464758, 17.027642], [6.762397, 2.112729, 17.701911], [5.521744, 4.212251, 18.218781], [6.764675, 6.236773, 18.778314], [3.079269, 0.873331, 0.336292], [4.305475, 2.953055, 0.895076], [3.075475, 5.000826, 1.472362], [4.305475, 7.023002, 2.081562], [3.074913, 1.706566, 2.604443], [4.305475, 3.771811, 3.211981], [3.075217, 5.775188, 3.835957], [4.305475, 0.490165, 4.385755], [4.305475, 6.929625, 13.956433], [5.53818, 1.600241, 13.344934], [4.305475, 3.612957, 12.733502], [5.535505, 5.708288, 12.143987], [4.305475, 0.376915, 11.604821], [5.535556, 2.406689, 10.993468], [4.305475, 4.461607, 10.426084], [5.535033, 6.542531, 9.864272], [4.305475, 1.196452, 9.254967], [5.536529, 3.232996, 8.673156], [4.305475, 5.316471, 8.158127], [5.535046, -0.009952, 7.525472], [4.305475, 1.993571, 6.875428], [5.536336, 4.126928, 6.421173], [4.305475, 6.106476, 5.888688], [5.536005, 2.4897, 4.839086], [0.616074, 4.671049, 14.48977], [1.822367, 1.403918, 15.393139], [0.616074, 3.2325, 16.128544], [1.861114, 5.476318, 16.388302], [0.616074, 7.444461, 17.033336], [1.848552, 2.112729, 17.701911], [0.616074, 4.208614, 18.151438], [1.846274, 6.236773, 18.778314], [5.53168, 0.873331, 0.336292], [6.767324, 2.960889, 0.892996], [5.535474, 5.000826, 1.472362], [6.765215, 7.024023, 2.078542], [5.536037, 1.706566, 2.604443], [6.765666, 3.772291, 3.209255], [5.535732, 5.775188, 3.835957], [6.765426, 0.489179, 4.386002], [6.785816, 6.878995, 13.999933], [0.616074, 1.581183, 13.307316], [6.755985, 3.613413, 12.724671], [0.616074, 5.677728, 12.213831], [6.764749, 0.36009, 11.616556], [0.616074, 2.406687, 10.991839], [6.767797, 4.464779, 10.43362], [0.616074, 6.534317, 9.885442], [6.76554, 1.192277, 9.259535], [0.616074, 3.232256, 8.675097], [6.76568, 5.316864, 8.163646], [0.616074, -0.013428, 7.535439], [6.765992, 1.990573, 6.876371], [0.616074, 4.126077, 6.423481], [6.766453, 6.107428, 5.891163], [0.616074, 2.490449, 4.838749]]}, "relaxed_by_dft_angstrom": {"symbols": ["Ni", "Ni", "Ni", "Ni", "Ni", "Ni", "Ni", "Ni", "Ni", "Ni", "Ni", "Ni", "Ni", "Ni", "Ni", "Ni", "Ni", "Ni", "Ni", "Ni", "Ni", "Ni", "Ni", "Ni", "Ni", "Ni", "Ni", "Ni", "Ni", "Ni", "Ni", "Ni", "Ni", "Ni", "Ni", "Ni", "Ni", "Ni", "Ni", "Ni", "Ni", "Ni", "Ni", "Ni", "Ni", "Ni", "Ni", "Ni", "Ni", "Ni", "Ni", "Ni", "Ni", "Ni", "Ni", "Ni", "Ni", "Ni", "Ni", "Ni", "Ni", "Ni", "Ni", "Ni", "Ni", "Ni", "P", "Ni", "Ni", "Ni", "Ni", "Ni", "Ni", "Ni", "Ni", "Ni", "Ni", "Ni", "Ni", "Ni", "Ni", "Ni", "Ni", "Ni", "Ni", "Ni", "Ni", "Ni", "Ni", "Ni", "Ni", "Ni", "Ni", "Ni", "Ni", "Ni"], "cell": [[7.378801, 0.0, 0.0], [0.0, 7.378801, 0.0], [0.0, 0.0, 19.057389]], "positions": [[3.090568, 4.911832, 14.34466], [4.305475, 1.35618, 15.413332], [3.068844, 3.340617, 15.969858], [4.305475, 5.466187, 16.383069], [3.073001, 7.461138, 17.040864], [4.305475, 2.108949, 17.686597], [3.090875, 4.213453, 18.213921], [4.305475, 6.237983, 18.776964], [0.616074, 0.873453, 0.338348], [1.843748, 2.962013, 0.892744], [0.616074, 5.000683, 1.476853], [1.845786, 7.0235, 2.079851], [0.616074, 1.708192, 2.601799], [1.84528, 3.770063, 3.214429], [0.616074, 5.770653, 3.838962], [1.845546, 0.489238, 4.37931], [1.833849, 6.887586, 13.988554], [3.076271, 1.604078, 13.354086], [1.852421, 3.61562, 12.726114], [3.072647, 5.70318, 12.138341], [1.846539, 0.367534, 11.619901], [3.076665, 2.409006, 10.998954], [1.843485, 4.460309, 10.429815], [3.07553, 6.540882, 9.864788], [1.845646, 1.194033, 9.263979], [3.07449, 3.23212, 8.67101], [1.845235, 5.313561, 8.161742], [3.075654, -0.009517, 7.531485], [1.844964, 1.989799, 6.87753], [3.074606, 4.128876, 6.412096], [1.844515, 6.114472, 5.893657], [3.075444, 2.483408, 4.840594], [5.520381, 4.911832, 14.34466], [6.792117, 1.393637, 15.405021], [5.542106, 3.340617, 15.969858], [6.748067, 5.474462, 16.386072], [5.537949, 7.461138, 17.040864], [6.763084, 2.120436, 17.700245], [5.520074, 4.213453, 18.213921], [6.766654, 6.233621, 18.782655], [3.078231, 0.873002, 0.335705], [4.305475, 2.954986, 0.891182], [3.074601, 4.998146, 1.475547], [4.305475, 7.020537, 2.081005], [3.074296, 1.708551, 2.60019], [4.305475, 3.769597, 3.213857], [3.075688, 5.773088, 3.839896], [4.305475, 0.489818, 4.376109], [4.305475, 6.916885, 13.937891], [5.534678, 1.604078, 13.354086], [4.305475, 3.613396, 12.73632], [5.538302, 5.70318, 12.138341], [4.305475, 0.378579, 11.607706], [5.534284, 2.409006, 10.998954], [4.305475, 4.458632, 10.42421], [5.535419, 6.540882, 9.864788], [4.305475, 1.197266, 9.258387], [5.53646, 3.23212, 8.67101], [4.305475, 5.313032, 8.156199], [5.535295, -0.009517, 7.531485], [4.305475, 1.994092, 6.877337], [5.536344, 4.128876, 6.412096], [4.305475, 6.114706, 5.892332], [5.535506, 2.483408, 4.840594], [0.616074, 4.717548, 14.469608], [1.818833, 1.393637, 15.405021], [0.616074, 3.25297, 16.098523], [1.862882, 5.474462, 16.386072], [0.616074, 7.437043, 17.039616], [1.847866, 2.120436, 17.700245], [0.616074, 4.209251, 18.164197], [1.844295, 6.233621, 18.782655], [5.532718, 0.873002, 0.335705], [6.767202, 2.962013, 0.892744], [5.536349, 4.998146, 1.475547], [6.765164, 7.0235, 2.079851], [5.536654, 1.708551, 2.60019], [6.765669, 3.770063, 3.214429], [5.535261, 5.773088, 3.839896], [6.765403, 0.489238, 4.37931], [6.777101, 6.887586, 13.988554], [0.616074, 1.584692, 13.317222], [6.758529, 3.61562, 12.726114], [0.616074, 5.681997, 12.201408], [6.764411, 0.367534, 11.619901], [0.616074, 2.409512, 10.996521], [6.767465, 4.460309, 10.429815], [0.616074, 6.532398, 9.886495], [6.765303, 1.194033, 9.263979], [0.616074, 3.231021, 8.671425], [6.765714, 5.313561, 8.161742], [0.616074, -0.013196, 7.541461], [6.765985, 1.989799, 6.87753], [0.616074, 4.128655, 6.414469], [6.766434, 6.114472, 5.893657], [0.616074, 2.484341, 4.841129]]}}, {"cell": "clean Σ5(100) twist boundary", "dft_version": "0.2.0", "k_mesh": [4, 4, 2], "energy_eV": -584519.1276178955, "stress_GPa": [[1.8382, 0.0, -0.0], [0.0, 1.8382, -0.0], [-0.0, -0.0, 0.2944]], "total_site_moment_bohr_magnetons": 81.76, "start_made_by": "relaxation in the learned potential PET-OMat", "start_angstrom": {"symbols": ["Ni", "Ni", "Ni", "Ni", "Ni", "Ni", "Ni", "Ni", "Ni", "Ni", "Ni", "Ni", "Ni", "Ni", "Ni", "Ni", "Ni", "Ni", "Ni", "Ni", "Ni", "Ni", "Ni", "Ni", "Ni", "Ni", "Ni", "Ni", "Ni", "Ni", "Ni", "Ni", "Ni", "Ni", "Ni", "Ni", "Ni", "Ni", "Ni", "Ni", "Ni", "Ni", "Ni", "Ni", "Ni", "Ni", "Ni", "Ni", "Ni", "Ni", "Ni", "Ni", "Ni", "Ni", "Ni", "Ni", "Ni", "Ni", "Ni", "Ni", "Ni", "Ni", "Ni", "Ni", "Ni", "Ni", "Ni", "Ni", "Ni", "Ni", "Ni", "Ni", "Ni", "Ni", "Ni", "Ni", "Ni", "Ni", "Ni", "Ni", "Ni", "Ni", "Ni", "Ni", "Ni", "Ni", "Ni", "Ni", "Ni", "Ni", "Ni", "Ni", "Ni", "Ni", "Ni", "Ni", "Ni", "Ni", "Ni", "Ni"], "cell": [[7.378801, -2.4596, 0.0], [2.4596, 7.378801, 0.0], [0.0, 0.0, 17.910358]], "positions": [[7.440753, 2.481685, 14.490384], [2.401467, 2.464454, 14.490384], [2.470125, 4.872627, 14.490384], [4.92111, 2.47307, 14.270208], [7.372094, 0.073512, 14.490384], [8.627154, 3.716359, 16.165516], [3.704799, 3.686226, 16.165516], [6.13742, 1.259913, 16.165516], [1.215066, 1.22978, 16.165516], [8.61051, 1.243269, 16.227133], [7.38071, -2.446131, 0.010575], [7.368825, 0.003515, 0.010575], [7.370756, 2.484954, 0.010575], [2.471463, 2.461185, 0.010575], [2.473394, 4.942624, 0.010575], [1.215066, 1.22978, 1.765991], [8.61051, 1.243269, 1.704374], [8.627154, 3.716359, 1.765991], [3.704799, 3.686226, 1.765991], [6.13742, 1.259913, 1.765991], [2.401467, 2.464454, 3.441123], [2.470125, 4.872627, 3.441123], [7.38071, -2.446131, 3.661299], [7.372094, 0.073512, 3.441123], [7.440753, 2.481685, 3.441123], [2.750388, 5.713415, 12.396301], [7.091832, -0.767276, 12.396301], [6.599965, 2.761948, 12.396301], [8.61051, 1.243269, 12.616478], [3.242254, 2.184191, 12.396301], [6.909568, 1.00253, 10.72117], [1.472448, 2.001927, 10.72117], [8.369771, 2.944212, 10.72117], [2.932652, 3.943609, 10.72117], [7.38071, -2.446131, 10.659552], [8.61051, 1.243269, 8.965753], [3.184296, 2.223574, 8.965753], [2.711005, 5.655456, 8.965753], [7.131214, -0.709317, 8.965753], [6.657924, 2.722565, 8.965753], [2.932652, 3.943609, 7.210337], [4.92111, 2.47307, 7.271954], [6.909568, 1.00253, 7.210337], [1.472448, 2.001927, 7.210337], [8.369771, 2.944212, 7.210337], [7.091832, -0.767276, 5.535205], [6.599965, 2.761948, 5.535205], [8.61051, 1.243269, 5.315029], [3.242254, 2.184191, 5.535205], [2.750388, 5.713415, 5.535205], [2.521552, 0.022085, 14.490384], [7.320667, 4.924054, 14.490384], [4.929725, -0.046574, 14.490384], [7.38071, -2.446131, 14.270208], [4.912494, 4.992713, 14.490384], [3.707953, 1.256759, 16.165516], [6.164399, -1.232974, 16.165516], [3.67782, 6.179113, 16.165516], [6.134266, 3.68938, 16.165516], [3.69131, -1.216331, 16.227133], [4.92111, 2.47307, 0.010575], [4.909225, 4.922716, 0.010575], [2.451556, 0.025354, 0.010575], [7.390664, 4.920785, 0.010575], [4.932995, 0.023423, 0.010575], [6.134266, 3.68938, 1.765991], [3.69131, -1.216331, 1.704374], [3.707953, 1.256759, 1.765991], [6.164399, -1.232974, 1.765991], [3.67782, 6.179113, 1.765991], [7.320667, 4.924054, 3.441123], [4.929725, -0.046574, 3.441123], [4.92111, 2.47307, 3.661299], [4.912494, 4.992713, 3.441123], [2.521552, 0.022085, 3.441123], [5.209988, 0.794214, 12.396301], [4.632232, 4.151925, 12.396301], [1.680764, 0.302347, 12.396301], [3.69131, -1.216331, 12.616478], [8.161455, 4.643792, 12.396301], [4.449968, 5.921731, 10.72117], [6.391649, 4.461528, 10.72117], [3.450571, 0.484611, 10.72117], [5.392252, -0.975592, 10.72117], [4.92111, 2.47307, 10.659552], [3.69131, -1.216331, 8.965753], [8.103496, 4.683174, 8.965753], [5.170605, 0.736255, 8.965753], [4.671614, 4.209884, 8.965753], [1.738723, 0.262965, 8.965753], [5.392252, -0.975592, 7.210337], [7.38071, -2.446131, 7.271954], [4.449968, 5.921731, 7.210337], [6.391649, 4.461528, 7.210337], [3.450571, 0.484611, 7.210337], [4.632232, 4.151925, 5.535205], [1.680764, 0.302347, 5.535205], [3.69131, -1.216331, 5.315029], [8.161455, 4.643792, 5.535205], [5.209988, 0.794214, 5.535205]]}, "relaxed_by_dft_angstrom": {"symbols": ["Ni", "Ni", "Ni", "Ni", "Ni", "Ni", "Ni", "Ni", "Ni", "Ni", "Ni", "Ni", "Ni", "Ni", "Ni", "Ni", "Ni", "Ni", "Ni", "Ni", "Ni", "Ni", "Ni", "Ni", "Ni", "Ni", "Ni", "Ni", "Ni", "Ni", "Ni", "Ni", "Ni", "Ni", "Ni", "Ni", "Ni", "Ni", "Ni", "Ni", "Ni", "Ni", "Ni", "Ni", "Ni", "Ni", "Ni", "Ni", "Ni", "Ni", "Ni", "Ni", "Ni", "Ni", "Ni", "Ni", "Ni", "Ni", "Ni", "Ni", "Ni", "Ni", "Ni", "Ni", "Ni", "Ni", "Ni", "Ni", "Ni", "Ni", "Ni", "Ni", "Ni", "Ni", "Ni", "Ni", "Ni", "Ni", "Ni", "Ni", "Ni", "Ni", "Ni", "Ni", "Ni", "Ni", "Ni", "Ni", "Ni", "Ni", "Ni", "Ni", "Ni", "Ni", "Ni", "Ni", "Ni", "Ni", "Ni", "Ni"], "cell": [[7.378801, -2.4596, 0.0], [2.4596, 7.378801, 0.0], [0.0, 0.0, 17.910358]], "positions": [[7.438631, 2.476388, 14.48722], [2.403589, 2.469751, 14.48722], [2.464828, 4.874749, 14.48722], [4.92111, 2.47307, 14.270593], [7.377391, 0.07139, 14.48722], [8.626785, 3.713868, 16.164908], [3.702307, 3.686595, 16.164908], [6.139912, 1.259544, 16.164908], [1.215434, 1.232271, 16.164908], [8.61051, 1.24327, 16.226609], [7.38071, -2.446131, 0.010574], [7.368129, 0.004478, 0.010574], [7.371718, 2.485651, 0.010574], [2.470501, 2.460488, 0.010574], [2.474091, 4.941661, 0.010574], [1.215434, 1.232271, 1.766598], [8.61051, 1.24327, 1.704898], [8.626785, 3.713868, 1.766598], [3.702307, 3.686595, 1.766598], [6.139912, 1.259544, 1.766598], [2.403589, 2.469751, 3.444287], [2.464828, 4.874749, 3.444287], [7.38071, -2.446131, 3.660914], [7.377391, 0.07139, 3.444287], [7.438631, 2.476388, 3.444287], [2.744877, 5.714895, 12.399466], [7.097343, -0.768756, 12.399466], [6.598485, 2.756437, 12.399466], [8.61051, 1.24327, 12.616093], [3.243735, 2.189702, 12.399466], [6.907353, 1.003731, 10.721777], [1.471248, 1.999712, 10.721777], [8.370971, 2.946427, 10.721777], [2.934866, 3.942408, 10.721777], [7.38071, -2.446131, 10.660077], [8.61051, 1.24327, 8.965753], [3.184647, 2.222439, 8.965753], [2.71214, 5.655807, 8.965753], [7.13008, -0.709668, 8.965753], [6.657572, 2.7237, 8.965753], [2.934866, 3.942408, 7.209729], [4.92111, 2.47307, 7.27143], [6.907353, 1.003731, 7.209729], [1.471248, 1.999712, 7.209729], [8.370971, 2.946427, 7.209729], [7.097343, -0.768756, 5.532041], [6.598485, 2.756437, 5.532041], [8.61051, 1.24327, 5.315414], [3.243735, 2.189702, 5.532041], [2.744877, 5.714895, 5.532041], [2.51943, 0.016788, 14.48722], [7.322789, 4.929351, 14.48722], [4.924429, -0.044452, 14.48722], [7.38071, -2.446131, 14.270593], [4.917791, 4.990591, 14.48722], [3.707585, 1.254267, 16.164908], [6.161908, -1.232606, 16.164908], [3.680312, 6.178745, 16.164908], [6.134635, 3.691872, 16.164908], [3.69131, -1.216331, 16.226609], [4.92111, 2.47307, 0.010574], [4.908528, 4.923678, 0.010574], [2.452518, 0.026051, 0.010574], [7.389702, 4.920088, 0.010574], [4.933691, 0.022461, 0.010574], [6.134635, 3.691872, 1.766598], [3.69131, -1.216331, 1.704898], [3.707585, 1.254267, 1.766598], [6.161908, -1.232606, 1.766598], [3.680312, 6.178745, 1.766598], [7.322789, 4.929351, 3.444287], [4.924429, -0.044452, 3.444287], [4.92111, 2.47307, 3.660914], [4.917791, 4.990591, 3.444287], [2.51943, 0.016788, 3.444287], [5.204477, 0.795695, 12.399466], [4.637742, 4.150444, 12.399466], [1.679284, 0.296837, 12.399466], [3.69131, -1.216331, 12.616093], [8.162935, 4.649302, 12.399466], [4.447753, 5.922931, 10.721777], [6.390448, 4.459313, 10.721777], [3.451771, 0.486826, 10.721777], [5.394467, -0.976792, 10.721777], [4.92111, 2.47307, 10.660077], [3.69131, -1.216331, 8.965753], [8.103848, 4.68204, 8.965753], [5.17174, 0.736607, 8.965753], [4.670479, 4.209532, 8.965753], [1.738372, 0.264099, 8.965753], [5.394467, -0.976792, 7.209729], [7.38071, -2.446131, 7.27143], [4.447753, 5.922931, 7.209729], [6.390448, 4.459313, 7.209729], [3.451771, 0.486826, 7.209729], [4.637742, 4.150444, 5.532041], [1.679284, 0.296837, 5.532041], [3.69131, -1.216331, 5.315414], [8.162935, 4.649302, 5.532041], [5.204477, 0.795695, 5.532041]]}}, {"cell": "Σ5(100) twist boundary with one P", "site": "in place of one Ni, 0.4 Å from site 1, with like sites only 2.27 Å apart, 9 neighbours at 2.16–2.37 Å and the next at 3.13", "energy_from_the_grain_eV": -0.985, "dft_version": "0.2.0", "k_mesh": [4, 4, 2], "energy_eV": -579434.8309199311, "stress_GPa": [[2.1129, -0.001, 0.247], [-0.001, 2.177, 0.6606], [0.247, 0.6606, 0.4038]], "total_site_moment_bohr_magnetons": 78.5, "start_made_by": "relaxation in the learned potential PET-OMat", "start_angstrom": {"symbols": ["Ni", "Ni", "Ni", "Ni", "Ni", "Ni", "Ni", "Ni", "Ni", "Ni", "Ni", "Ni", "Ni", "Ni", "Ni", "Ni", "Ni", "Ni", "Ni", "Ni", "Ni", "Ni", "Ni", "Ni", "Ni", "Ni", "P", "Ni", "Ni", "Ni", "Ni", "Ni", "Ni", "Ni", "Ni", "Ni", "Ni", "Ni", "Ni", "Ni", "Ni", "Ni", "Ni", "Ni", "Ni", "Ni", "Ni", "Ni", "Ni", "Ni", "Ni", "Ni", "Ni", "Ni", "Ni", "Ni", "Ni", "Ni", "Ni", "Ni", "Ni", "Ni", "Ni", "Ni", "Ni", "Ni", "Ni", "Ni", "Ni", "Ni", "Ni", "Ni", "Ni", "Ni", "Ni", "Ni", "Ni", "Ni", "Ni", "Ni", "Ni", "Ni", "Ni", "Ni", "Ni", "Ni", "Ni", "Ni", "Ni", "Ni", "Ni", "Ni", "Ni", "Ni", "Ni", "Ni", "Ni", "Ni", "Ni", "Ni"], "cell": [[7.378801, -2.4596, 0.0], [2.4596, 7.378801, 0.0], [0.0, 0.0, 17.910358]], "positions": [[7.336404, 2.220765, 14.502882], [2.345889, 2.260684, 14.458639], [2.407305, 4.69851, 14.468128], [4.863923, 2.368568, 14.333584], [7.267806, -0.221693, 14.250523], [8.531464, 3.503355, 16.166432], [3.612971, 3.50412, 16.179964], [6.078841, 1.041988, 16.149104], [1.127487, 1.059912, 16.166557], [8.527795, 1.021094, 16.18657], [7.292788, -2.622992, 0.008846], [7.294121, -0.174723, 0.012771], [7.306109, 2.290515, 0.008856], [2.394138, 2.28132, 0.010413], [2.382205, 4.750926, 0.01389], [1.148964, 1.065322, 1.756585], [8.554843, 1.065474, 1.722043], [8.550515, 3.543972, 1.786338], [3.618311, 3.510709, 1.772692], [6.064751, 1.088015, 1.756851], [2.315676, 2.275104, 3.51437], [2.41781, 4.745056, 3.474657], [7.328872, -2.538631, 3.629909], [7.307135, -0.094151, 3.415075], [7.358337, 2.273045, 3.431778], [2.806303, 5.849294, 12.467355], [7.201184, -0.484523, 12.103602], [6.726344, 3.049811, 12.48128], [8.621147, 1.2903, 12.591351], [3.356371, 2.378798, 12.412983], [6.997751, 1.239048, 10.689499], [1.573728, 2.177143, 10.676899], [8.45507, 3.179511, 10.777088], [3.001624, 4.125294, 10.731322], [7.471713, -2.256686, 10.657359], [8.695323, 1.451761, 8.964156], [3.288807, 2.398909, 8.971979], [2.786561, 5.84028, 8.977613], [7.208008, -0.523081, 8.930566], [6.741062, 2.927344, 8.968594], [3.013635, 4.124255, 7.231098], [5.01278, 2.64835, 7.264342], [6.970634, 1.197091, 7.211687], [1.558364, 2.175803, 7.234841], [8.444636, 3.12773, 7.19425], [7.178159, -0.600645, 5.592803], [6.67262, 2.964202, 5.481801], [8.643544, 1.350488, 5.355431], [3.323282, 2.401288, 5.553496], [2.818689, 5.845669, 5.496126], [2.411122, -0.205685, 14.521764], [7.218928, 4.692599, 14.429976], [4.807509, -0.201618, 14.493072], [7.317411, -2.686596, 14.426261], [4.838621, 4.811304, 14.541589], [3.627106, 1.072882, 16.167185], [6.076896, -1.41498, 16.142031], [3.605545, 5.982907, 16.215532], [6.064425, 3.496952, 16.19032], [3.630786, -1.413471, 16.234361], [4.84314, 2.281766, 0.01249], [4.838411, 4.740408, 0.02467], [2.3903, -0.148489, 0.01586], [7.324815, 4.737142, 0.015242], [4.86176, -0.160209, 0.008553], [6.074837, 3.520451, 1.754361], [3.64095, -1.388682, 1.714041], [3.632312, 1.085514, 1.786075], [6.079248, -1.402974, 1.778626], [3.600473, 6.009484, 1.745219], [7.233799, 4.737828, 3.512692], [4.87125, -0.170976, 3.476937], [4.871012, 2.384556, 3.629546], [4.850204, 4.826474, 3.3955], [2.434184, -0.18881, 3.426393], [5.423642, 0.906465, 12.517385], [4.71952, 4.326028, 12.35923], [1.561596, 0.648592, 12.573357], [3.679221, -1.073353, 12.593409], [8.354023, 5.080942, 12.480411], [4.498558, 6.134497, 10.75954], [6.49202, 4.669901, 10.737112], [3.517962, 0.669324, 10.785521], [5.465672, -0.752363, 10.688462], [5.030035, 2.635544, 10.703857], [3.751333, -1.021081, 8.97412], [8.185047, 4.864803, 8.966338], [5.236319, 0.937408, 8.962345], [4.750818, 4.389889, 8.997924], [1.828376, 0.437549, 8.966575], [5.456011, -0.797031, 7.228254], [7.474252, -2.286501, 7.268413], [4.511496, 6.100224, 7.210199], [6.463142, 4.635233, 7.228633], [3.522615, 0.664428, 7.192351], [4.715794, 4.316284, 5.569797], [1.751814, 0.503078, 5.480262], [3.720751, -1.110056, 5.35288], [8.243019, 4.862058, 5.552329], [5.278839, 0.928458, 5.495803]]}, "relaxed_by_dft_angstrom": {"symbols": ["Ni", "Ni", "Ni", "Ni", "Ni", "Ni", "Ni", "Ni", "Ni", "Ni", "Ni", "Ni", "Ni", "Ni", "Ni", "Ni", "Ni", "Ni", "Ni", "Ni", "Ni", "Ni", "Ni", "Ni", "Ni", "Ni", "P", "Ni", "Ni", "Ni", "Ni", "Ni", "Ni", "Ni", "Ni", "Ni", "Ni", "Ni", "Ni", "Ni", "Ni", "Ni", "Ni", "Ni", "Ni", "Ni", "Ni", "Ni", "Ni", "Ni", "Ni", "Ni", "Ni", "Ni", "Ni", "Ni", "Ni", "Ni", "Ni", "Ni", "Ni", "Ni", "Ni", "Ni", "Ni", "Ni", "Ni", "Ni", "Ni", "Ni", "Ni", "Ni", "Ni", "Ni", "Ni", "Ni", "Ni", "Ni", "Ni", "Ni", "Ni", "Ni", "Ni", "Ni", "Ni", "Ni", "Ni", "Ni", "Ni", "Ni", "Ni", "Ni", "Ni", "Ni", "Ni", "Ni", "Ni", "Ni", "Ni", "Ni"], "cell": [[7.378801, -2.4596, 0.0], [2.4596, 7.378801, 0.0], [0.0, 0.0, 17.910358]], "positions": [[7.344884, 2.243174, 14.505986], [2.34567, 2.251174, 14.457898], [2.409622, 4.700884, 14.471028], [4.86688, 2.362847, 14.3349], [7.274676, -0.186764, 14.264328], [8.535949, 3.512585, 16.166406], [3.615571, 3.506897, 16.177952], [6.079617, 1.056327, 16.157543], [1.121802, 1.05951, 16.166775], [8.532324, 1.021346, 16.190264], [7.292128, -2.626071, 0.011085], [7.294267, -0.175025, 0.012], [7.305498, 2.295848, 0.010232], [2.395296, 2.282487, 0.013417], [2.38129, 4.751622, 0.012548], [1.143896, 1.060118, 1.75904], [8.55392, 1.057941, 1.721743], [8.547486, 3.539946, 1.788542], [3.618308, 3.510234, 1.775043], [6.063757, 1.08703, 1.75394], [2.311286, 2.265238, 3.517607], [2.417167, 4.738733, 3.478827], [7.327116, -2.547747, 3.62791], [7.30091, -0.100726, 3.410625], [7.356643, 2.264741, 3.436531], [2.809771, 5.842991, 12.470929], [7.194075, -0.519184, 12.126604], [6.717352, 3.044477, 12.480452], [8.631843, 1.312075, 12.589264], [3.361121, 2.385602, 12.416202], [6.987439, 1.225254, 10.699181], [1.57178, 2.190038, 10.685929], [8.450289, 3.165198, 10.762103], [3.010083, 4.122259, 10.721881], [7.479926, -2.262165, 10.659871], [8.695831, 1.454051, 8.968447], [3.28338, 2.401574, 8.967256], [2.785099, 5.843784, 8.971232], [7.210397, -0.522957, 8.937145], [6.741273, 2.919166, 8.964784], [3.010413, 4.125934, 7.231937], [5.017967, 2.6512, 7.265], [6.971159, 1.193976, 7.211696], [1.55571, 2.181565, 7.235877], [8.443846, 3.132642, 7.194837], [7.178604, -0.59241, 5.593519], [6.677518, 2.974689, 5.48283], [8.647161, 1.3569, 5.357268], [3.328445, 2.408001, 5.550903], [2.822251, 5.850497, 5.494032], [2.41091, -0.207243, 14.526592], [7.22205, 4.704807, 14.434983], [4.811759, -0.189456, 14.49722], [7.310312, -2.661528, 14.407228], [4.838836, 4.807785, 14.544519], [3.621166, 1.073667, 16.172868], [6.07538, -1.404445, 16.145041], [3.602041, 5.988747, 16.210385], [6.064498, 3.501076, 16.19106], [3.630536, -1.412413, 16.235769], [4.841007, 2.279603, 0.012577], [4.836833, 4.738945, 0.025155], [2.384577, -0.149293, 0.015941], [7.325922, 4.739254, 0.016668], [4.856431, -0.161233, 0.012391], [6.07092, 3.516601, 1.75688], [3.637951, -1.397428, 1.715653], [3.627785, 1.081009, 1.786779], [6.078494, -1.403538, 1.77996], [3.599198, 6.006504, 1.745412], [7.22909, 4.726967, 3.516235], [4.870574, -0.177607, 3.480144], [4.867945, 2.376889, 3.627313], [4.844169, 4.820931, 3.396252], [2.434651, -0.196041, 3.430963], [5.403937, 0.907167, 12.510114], [4.721155, 4.332606, 12.355743], [1.613979, 0.622458, 12.545893], [3.685808, -1.073108, 12.598999], [8.319287, 5.009294, 12.448395], [4.499535, 6.125674, 10.754193], [6.479904, 4.666897, 10.726651], [3.519726, 0.673781, 10.774749], [5.461644, -0.768055, 10.691435], [5.033579, 2.643708, 10.695016], [3.754607, -1.016755, 8.969676], [8.182349, 4.862852, 8.969633], [5.233919, 0.938847, 8.96857], [4.751785, 4.393546, 8.987009], [1.830883, 0.437122, 8.970543], [5.459335, -0.794593, 7.232686], [7.479389, -2.277172, 7.270653], [4.51286, 6.105074, 7.207211], [6.466454, 4.640643, 7.229075], [3.52407, 0.672086, 7.192928], [4.718465, 4.32468, 5.577822], [1.75512, 0.515347, 5.478601], [3.725853, -1.101322, 5.357381], [8.248893, 4.86859, 5.549041], [5.284452, 0.932362, 5.490426]]}}, {"cell": "Σ5(100) twist boundary with one P", "site": "interstitial, with the grains slid, 10 neighbours at 2.09–2.76 Å and the next at 3.61", "energy_from_the_grain_eV": -0.867, "dft_version": "0.2.0", "k_mesh": [4, 4, 2], "energy_eV": -585279.9627142075, "stress_GPa": [[-0.2149, -0.0251, 0.9044], [-0.0251, -0.2242, -0.2844], [0.9044, -0.2844, -1.4654]], "total_site_moment_bohr_magnetons": 78.17, "start_made_by": "relaxation in the learned potential PET-OMat", "start_angstrom": {"symbols": ["Ni", "Ni", "Ni", "Ni", "Ni", "Ni", "Ni", "Ni", "Ni", "Ni", "Ni", "Ni", "Ni", "Ni", "Ni", "Ni", "Ni", "Ni", "Ni", "Ni", "Ni", "Ni", "Ni", "Ni", "Ni", "Ni", "Ni", "Ni", "Ni", "Ni", "Ni", "Ni", "Ni", "Ni", "Ni", "Ni", "Ni", "Ni", "Ni", "Ni", "Ni", "Ni", "Ni", "Ni", "Ni", "Ni", "Ni", "Ni", "Ni", "Ni", "Ni", "Ni", "Ni", "Ni", "Ni", "Ni", "Ni", "Ni", "Ni", "Ni", "Ni", "Ni", "Ni", "Ni", "Ni", "Ni", "Ni", "Ni", "Ni", "Ni", "Ni", "Ni", "Ni", "Ni", "Ni", "Ni", "Ni", "Ni", "Ni", "Ni", "Ni", "Ni", "Ni", "Ni", "Ni", "Ni", "Ni", "Ni", "Ni", "Ni", "Ni", "Ni", "Ni", "Ni", "Ni", "Ni", "Ni", "Ni", "Ni", "Ni", "P"], "cell": [[7.378801, -2.4596, 0.0], [2.4596, 7.378801, 0.0], [0.0, 0.0, 17.910358]], "positions": [[6.940358, 3.154183, 14.452839], [2.035889, 3.067577, 14.548473], [1.996295, 5.480252, 14.451196], [4.345714, 3.137698, 14.572753], [7.053307, 0.530774, 14.337872], [8.165562, 4.261587, 16.243268], [3.221897, 4.327359, 16.24412], [5.703063, 1.802636, 16.165036], [0.761903, 1.824256, 16.212202], [8.149239, 1.824635, 16.191949], [6.945615, -1.87195, 0.035862], [6.924575, 0.598095, 0.018673], [6.919857, 3.030403, 0.020251], [2.000068, 3.057651, 0.033379], [2.012589, 5.513265, 0.047416], [0.780329, 1.82864, 1.761129], [8.149973, 1.8139, 1.781642], [8.162171, 4.252606, 1.729949], [3.267733, 4.28961, 1.760009], [5.728516, 1.80195, 1.788924], [2.090902, 3.051844, 3.398431], [1.997739, 5.469281, 3.479631], [6.912723, -1.920411, 3.427438], [7.032082, 0.56663, 3.624505], [6.905533, 3.120298, 3.511985], [3.109352, 5.101799, 12.419717], [7.734582, -1.262579, 12.4592], [7.289354, 2.184269, 12.32516], [9.054133, 0.712174, 12.315653], [3.491838, 1.680899, 12.552094], [7.34228, 0.408489, 10.652814], [1.940301, 1.410986, 10.659212], [8.851584, 2.441937, 10.619041], [3.410182, 3.387117, 10.680878], [7.817882, -2.995612, 10.700085], [9.064132, 0.686783, 8.933923], [3.657294, 1.670348, 8.953505], [3.152799, 5.119843, 8.914344], [7.572917, -1.299311, 8.930538], [7.067874, 2.161107, 8.955355], [3.402628, 3.379781, 7.187831], [5.333032, 1.917195, 7.176695], [7.30215, 0.429861, 7.244027], [1.926282, 1.429209, 7.208281], [8.789383, 2.436204, 7.206494], [7.64307, -1.231745, 5.463457], [7.061629, 2.108895, 5.537914], [8.985991, 0.729415, 5.573401], [3.555163, 1.723222, 5.341188], [3.125197, 5.074785, 5.484266], [1.922177, 0.66807, 14.420971], [6.975028, 5.50433, 14.540172], [4.329231, 0.463834, 14.488727], [6.879746, -1.913307, 14.503592], [4.539831, 5.545809, 14.333602], [3.206891, 1.798015, 16.238693], [5.70571, -0.640642, 16.20525], [3.245223, 6.73609, 16.169241], [5.686968, 4.306029, 16.218582], [3.198966, -0.655135, 16.218088], [4.481427, 3.041166, 0.015577], [4.460161, 5.515014, 0.043511], [1.999793, 0.57035, 0.035479], [6.927077, 5.51386, 0.033466], [4.481039, 0.582433, 0.016062], [5.699477, 4.282563, 1.757999], [3.237671, -0.644626, 1.780223], [3.250313, 1.791358, 1.721738], [5.728489, -0.622403, 1.757519], [3.27001, 6.721571, 1.803744], [7.006933, 5.515559, 3.397895], [4.461792, 0.553981, 3.476145], [4.456054, 2.994792, 3.423611], [4.572121, 5.481706, 3.624896], [1.990759, 0.66008, 3.511267], [5.643623, -0.051923, 12.440254], [5.142653, 3.752641, 12.421209], [2.171078, -0.382748, 12.376754], [4.074717, -1.774202, 12.321986], [8.543574, 4.251346, 12.545383], [4.847742, 5.354859, 10.622863], [6.86203, 3.892777, 10.65704], [3.885333, -0.048498, 10.681407], [5.880008, -1.557775, 10.653665], [5.360465, 1.892964, 10.747057], [4.137421, -1.766849, 8.933024], [8.569686, 4.130431, 8.921322], [5.599562, 0.200714, 8.955518], [5.115122, 3.610094, 8.949886], [2.153995, -0.285321, 8.928185], [5.855526, -1.530835, 7.187714], [7.791298, -2.999115, 7.164466], [4.852284, 5.343316, 7.23792], [6.839416, 3.881443, 7.211308], [3.877192, -0.014902, 7.20793], [5.185031, 3.684362, 5.460933], [2.147752, -0.350017, 5.537591], [4.071039, -1.730537, 5.574231], [8.472511, 4.18047, 5.343921], [5.583689, 0.160158, 5.482319], [5.522208, 1.844786, 13.389464]]}, "relaxed_by_dft_angstrom": {"symbols": ["Ni", "Ni", "Ni", "Ni", "Ni", "Ni", "Ni", "Ni", "Ni", "Ni", "Ni", "Ni", "Ni", "Ni", "Ni", "Ni", "Ni", "Ni", "Ni", "Ni", "Ni", "Ni", "Ni", "Ni", "Ni", "Ni", "Ni", "Ni", "Ni", "Ni", "Ni", "Ni", "Ni", "Ni", "Ni", "Ni", "Ni", "Ni", "Ni", "Ni", "Ni", "Ni", "Ni", "Ni", "Ni", "Ni", "Ni", "Ni", "Ni", "Ni", "Ni", "Ni", "Ni", "Ni", "Ni", "Ni", "Ni", "Ni", "Ni", "Ni", "Ni", "Ni", "Ni", "Ni", "Ni", "Ni", "Ni", "Ni", "Ni", "Ni", "Ni", "Ni", "Ni", "Ni", "Ni", "Ni", "Ni", "Ni", "Ni", "Ni", "Ni", "Ni", "Ni", "Ni", "Ni", "Ni", "Ni", "Ni", "Ni", "Ni", "Ni", "Ni", "Ni", "Ni", "Ni", "Ni", "Ni", "Ni", "Ni", "Ni", "P"], "cell": [[7.378801, -2.4596, 0.0], [2.4596, 7.378801, 0.0], [0.0, 0.0, 17.910358]], "positions": [[6.950091, 3.161545, 14.462175], [2.028175, 3.061456, 14.553148], [1.999712, 5.479226, 14.450108], [4.337191, 3.14543, 14.563913], [7.043447, 0.522848, 14.349088], [8.160773, 4.263178, 16.245305], [3.224367, 4.32296, 16.247503], [5.693395, 1.80757, 16.16902], [0.759958, 1.824466, 16.212867], [8.15149, 1.826567, 16.190584], [6.946238, -1.86985, 0.034692], [6.918212, 0.597874, 0.019582], [6.917894, 3.028994, 0.02141], [1.996641, 3.058953, 0.032978], [2.007482, 5.518581, 0.048096], [0.775847, 1.829523, 1.761109], [8.14884, 1.816688, 1.783848], [8.153336, 4.255826, 1.729259], [3.26678, 4.287689, 1.757916], [5.717453, 1.807029, 1.790064], [2.078143, 3.045795, 3.394437], [1.998808, 5.47194, 3.484304], [6.898718, -1.917378, 3.435823], [7.018236, 0.571234, 3.618331], [6.902419, 3.127311, 3.513145], [3.127634, 5.094541, 12.423365], [7.720455, -1.262443, 12.454967], [7.284924, 2.179802, 12.324703], [9.054675, 0.709249, 12.318741], [3.499001, 1.6753, 12.537183], [7.351466, 0.404356, 10.649206], [1.943775, 1.416335, 10.66107], [8.847728, 2.436293, 10.621171], [3.405532, 3.392564, 10.681885], [7.821783, -2.997466, 10.704346], [9.067591, 0.685903, 8.934224], [3.660062, 1.66797, 8.950386], [3.157857, 5.121042, 8.915831], [7.573526, -1.30192, 8.93238], [7.070312, 2.163362, 8.951373], [3.401949, 3.383437, 7.185667], [5.341992, 1.915492, 7.175813], [7.314079, 0.421724, 7.24326], [1.932195, 1.431162, 7.208595], [8.79036, 2.430377, 7.20761], [7.642791, -1.233491, 5.462187], [7.076682, 2.108733, 5.533457], [8.994742, 0.721891, 5.573848], [3.561533, 1.712792, 5.347867], [3.137775, 5.075126, 5.479088], [1.921304, 0.67478, 14.422414], [6.967558, 5.499093, 14.547813], [4.329291, 0.461096, 14.488753], [6.870401, -1.914256, 14.496835], [4.528621, 5.553537, 14.340528], [3.200111, 1.802358, 16.238469], [5.706293, -0.645674, 16.208376], [3.240323, 6.738585, 16.167059], [5.681334, 4.308947, 16.217639], [3.200908, -0.652772, 16.22029], [4.482052, 3.043854, 0.017907], [4.452227, 5.515408, 0.044645], [1.998483, 0.568414, 0.034855], [6.92409, 5.516101, 0.032828], [4.47656, 0.589175, 0.017573], [5.695187, 4.28524, 1.759877], [3.236624, -0.641791, 1.781157], [3.240022, 1.794666, 1.722896], [5.728006, -0.624853, 1.756168], [3.259277, 6.726422, 1.805298], [6.994469, 5.509598, 3.393586], [4.462791, 0.556555, 3.480168], [4.441766, 2.998505, 3.432391], [4.558572, 5.487262, 3.619222], [1.987062, 0.666664, 3.51189], [5.648431, -0.03398, 12.427551], [5.145701, 3.750475, 12.408367], [2.181717, -0.375322, 12.37916], [4.08303, -1.773115, 12.324837], [8.546932, 4.230717, 12.538026], [4.856533, 5.349393, 10.624807], [6.871704, 3.897428, 10.656843], [3.882387, -0.054646, 10.676771], [5.877881, -1.555312, 10.65556], [5.365488, 1.895491, 10.728433], [4.142361, -1.767913, 8.933855], [8.577765, 4.126577, 8.921043], [5.604491, 0.200975, 8.952589], [5.116111, 3.61092, 8.947444], [2.154716, -0.285361, 8.930849], [5.85585, -1.528182, 7.186635], [7.800374, -3.001077, 7.162643], [4.86245, 5.337104, 7.238782], [6.847556, 3.886294, 7.209442], [3.876532, -0.022, 7.208619], [5.184044, 3.682639, 5.460742], [2.162015, -0.350634, 5.532297], [4.07942, -1.738216, 5.574275], [8.479596, 4.171319, 5.349217], [5.596065, 0.160197, 5.478671], [5.525958, 1.847709, 13.410381]]}}, {"cell": "Σ5(100) twist boundary with one P", "site": "interstitial, with like sites only 2.38 Å apart, 9 neighbours at 2.08–2.38 Å and the next at 3.13", "energy_from_the_grain_eV": -0.486, "dft_version": "0.2.0", "k_mesh": [4, 4, 2], "energy_eV": -585279.5855310841, "stress_GPa": [[-0.3739, -0.2368, 0.2267], [-0.2368, -0.4873, 0.5607], [0.2267, 0.5607, -1.3709]], "total_site_moment_bohr_magnetons": 78.06, "start_made_by": "relaxation in the learned potential PET-OMat", "start_angstrom": {"symbols": ["Ni", "Ni", "Ni", "Ni", "Ni", "Ni", "Ni", "Ni", "Ni", "Ni", "Ni", "Ni", "Ni", "Ni", "Ni", "Ni", "Ni", "Ni", "Ni", "Ni", "Ni", "Ni", "Ni", "Ni", "Ni", "Ni", "Ni", "Ni", "Ni", "Ni", "Ni", "Ni", "Ni", "Ni", "Ni", "Ni", "Ni", "Ni", "Ni", "Ni", "Ni", "Ni", "Ni", "Ni", "Ni", "Ni", "Ni", "Ni", "Ni", "Ni", "Ni", "Ni", "Ni", "Ni", "Ni", "Ni", "Ni", "Ni", "Ni", "Ni", "Ni", "Ni", "Ni", "Ni", "Ni", "Ni", "Ni", "Ni", "Ni", "Ni", "Ni", "Ni", "Ni", "Ni", "Ni", "Ni", "Ni", "Ni", "Ni", "Ni", "Ni", "Ni", "Ni", "Ni", "Ni", "Ni", "Ni", "Ni", "Ni", "Ni", "Ni", "Ni", "Ni", "Ni", "Ni", "Ni", "Ni", "Ni", "Ni", "Ni", "P"], "cell": [[7.378801, -2.4596, 0.0], [2.4596, 7.378801, 0.0], [0.0, 0.0, 17.910358]], "positions": [[7.514239, 2.610097, 14.447705], [2.46564, 2.605942, 14.52878], [2.525508, 4.97404, 14.533879], [4.953552, 2.510349, 14.310634], [7.42098, 0.147942, 14.494146], [8.685523, 3.816702, 16.191436], [3.768662, 3.79636, 16.186556], [6.209007, 1.374292, 16.171092], [1.280526, 1.337899, 16.171189], [8.657606, 1.358993, 16.228704], [7.45925, -2.338858, 0.025854], [7.447943, 0.130927, 0.018761], [7.433496, 2.592377, 0.013528], [2.52769, 2.593588, 0.021519], [2.541285, 5.051428, 0.016802], [1.305829, 1.373049, 1.758221], [8.681569, 1.392408, 1.748712], [8.68928, 3.798023, 1.748049], [3.7524, 3.835124, 1.794441], [6.209129, 1.381581, 1.752903], [2.489483, 2.65423, 3.450286], [2.538235, 5.059791, 3.668742], [7.423949, -2.343489, 3.445694], [7.4149, 0.182423, 3.446439], [7.432664, 2.596394, 3.467042], [2.660097, 5.565959, 12.384026], [7.006777, -0.896058, 12.476875], [6.515607, 2.564258, 12.407247], [8.568073, 1.141241, 12.622342], [3.158019, 2.006082, 12.465726], [6.820502, 0.828054, 10.750579], [1.381722, 1.83039, 10.779367], [8.285258, 2.79114, 10.742373], [2.857941, 3.773605, 10.756707], [7.27947, -2.584395, 10.711083], [8.502431, 1.0542, 9.0345], [3.097474, 2.017334, 9.036476], [2.618635, 5.522999, 9.036943], [7.046472, -0.895182, 8.976904], [6.557961, 2.553963, 9.033382], [2.87267, 3.740655, 7.372116], [4.836933, 2.329065, 7.355046], [6.801977, 0.782651, 7.199609], [1.39203, 1.852067, 7.28477], [8.235276, 2.766509, 7.338054], [6.33349, -1.074668, 5.171806], [6.410963, 2.557612, 5.565728], [8.494405, 1.247815, 5.369269], [3.248792, 2.164123, 5.578415], [4.032079, 6.51927, 5.170618], [2.598217, 0.147851, 14.453767], [7.393453, 5.069188, 14.537079], [4.985876, 0.051632, 14.552035], [7.419007, -2.405613, 14.32171], [4.964749, 5.066279, 14.484193], [3.758606, 1.364832, 16.190203], [6.232699, -1.127077, 16.205515], [3.751242, 6.288125, 16.170568], [6.19768, 3.796348, 16.161847], [3.73338, -1.104432, 16.237043], [4.985489, 2.604427, 0.012202], [4.973435, 5.042943, 0.018871], [2.512682, 0.145408, 0.019715], [7.442098, 5.02719, 0.012355], [4.99351, 0.146154, 0.003801], [6.19613, 3.808743, 1.760846], [3.752839, -1.079853, 1.700155], [3.78191, 1.397973, 1.744187], [6.222701, -1.099497, 1.709072], [3.76238, 6.276379, 1.782258], [7.442461, 5.066304, 3.387884], [4.999302, 0.090234, 3.418151], [4.937927, 2.55607, 3.633672], [5.052076, 5.08283, 3.444631], [2.641546, 0.20697, 3.464372], [5.113137, 0.646678, 12.40361], [4.558641, 4.024839, 12.458679], [1.59328, 0.108336, 12.419479], [3.656731, -1.322383, 12.624811], [8.084679, 4.456618, 12.477369], [4.373255, 5.769529, 10.748439], [6.323807, 4.303009, 10.774532], [3.366856, 0.317501, 10.75455], [5.325223, -1.138698, 10.759493], [4.822243, 2.30628, 10.712967], [3.617551, -1.377335, 9.011424], [8.036986, 4.53346, 8.988401], [5.08176, 0.567106, 8.989169], [4.609906, 4.032639, 9.055554], [1.624983, 0.105202, 8.991551], [5.305168, -1.150349, 7.275813], [7.337026, -2.560197, 7.085186], [4.371826, 5.71764, 7.35553], [6.340953, 4.283897, 7.232389], [3.270687, 0.305964, 7.184874], [4.552069, 4.120378, 5.524149], [1.210631, 1.352542, 5.042901], [3.872792, -1.444074, 5.351906], [8.243096, 4.044015, 5.299498], [4.990594, 0.713496, 5.617122], [2.546677, 5.267149, 5.919945]]}, "relaxed_by_dft_angstrom": {"symbols": ["Ni", "Ni", "Ni", "Ni", "Ni", "Ni", "Ni", "Ni", "Ni", "Ni", "Ni", "Ni", "Ni", "Ni", "Ni", "Ni", "Ni", "Ni", "Ni", "Ni", "Ni", "Ni", "Ni", "Ni", "Ni", "Ni", "Ni", "Ni", "Ni", "Ni", "Ni", "Ni", "Ni", "Ni", "Ni", "Ni", "Ni", "Ni", "Ni", "Ni", "Ni", "Ni", "Ni", "Ni", "Ni", "Ni", "Ni", "Ni", "Ni", "Ni", "Ni", "Ni", "Ni", "Ni", "Ni", "Ni", "Ni", "Ni", "Ni", "Ni", "Ni", "Ni", "Ni", "Ni", "Ni", "Ni", "Ni", "Ni", "Ni", "Ni", "Ni", "Ni", "Ni", "Ni", "Ni", "Ni", "Ni", "Ni", "Ni", "Ni", "Ni", "Ni", "Ni", "Ni", "Ni", "Ni", "Ni", "Ni", "Ni", "Ni", "Ni", "Ni", "Ni", "Ni", "Ni", "Ni", "Ni", "Ni", "Ni", "Ni", "P"], "cell": [[7.378801, -2.4596, 0.0], [2.4596, 7.378801, 0.0], [0.0, 0.0, 17.910358]], "positions": [[7.521441, 2.620703, 14.443633], [2.468072, 2.618253, 14.526463], [2.535456, 4.981297, 14.538035], [4.958007, 2.517944, 14.311454], [7.424335, 0.154235, 14.491971], [8.690008, 3.822857, 16.188281], [3.772638, 3.799373, 16.187957], [6.209727, 1.377992, 16.168071], [1.285573, 1.343873, 16.170173], [8.660203, 1.369165, 16.22881], [7.460099, -2.333423, 0.019723], [7.449327, 0.135695, 0.017902], [7.431061, 2.594174, 0.010985], [2.531175, 2.59326, 0.015745], [2.543007, 5.055403, 0.016883], [1.307207, 1.371466, 1.745381], [8.68112, 1.396891, 1.74278], [8.689705, 3.805585, 1.744878], [3.754098, 3.825139, 1.790942], [6.207183, 1.383161, 1.756946], [2.479796, 2.6348, 3.442362], [2.532339, 5.0572, 3.647632], [7.430359, -2.339261, 3.441074], [7.418373, 0.176996, 3.435888], [7.436797, 2.602951, 3.467893], [2.656322, 5.558321, 12.383169], [7.00259, -0.900828, 12.481636], [6.510153, 2.555679, 12.41046], [8.562522, 1.133716, 12.618516], [3.152566, 1.993868, 12.468317], [6.819479, 0.82467, 10.75001], [1.379893, 1.82533, 10.784222], [8.285385, 2.786605, 10.742401], [2.857146, 3.774096, 10.758697], [7.274254, -2.591763, 10.709268], [8.499602, 1.04955, 9.039332], [3.093459, 2.020646, 9.047121], [2.620392, 5.517708, 9.034339], [7.048047, -0.896639, 8.981322], [6.55984, 2.552633, 9.039674], [2.87731, 3.738996, 7.37664], [4.835496, 2.321102, 7.361925], [6.799046, 0.790923, 7.212127], [1.393554, 1.853412, 7.287647], [8.23652, 2.75925, 7.342104], [6.328728, -1.073686, 5.169051], [6.406049, 2.553833, 5.568468], [8.486036, 1.241024, 5.371009], [3.248815, 2.172836, 5.582086], [4.021443, 6.518143, 5.167684], [2.6048, 0.16147, 14.448979], [7.39585, 5.078201, 14.533422], [4.9945, 0.058275, 14.55363], [7.423168, -2.396189, 14.323801], [4.970185, 5.073063, 14.482477], [3.763281, 1.370503, 16.186751], [6.235408, -1.122751, 16.205236], [3.753223, 6.290027, 16.167538], [6.203675, 3.800806, 16.159835], [3.73839, -1.094893, 16.233866], [4.988798, 2.609751, 0.01122], [4.980037, 5.043448, 0.012629], [2.513587, 0.142864, 0.014865], [7.446559, 5.028389, 0.010842], [4.994262, 0.151043, 0.000386], [6.199121, 3.812348, 1.765728], [3.755133, -1.080546, 1.696552], [3.783864, 1.396962, 1.743214], [6.223139, -1.098536, 1.705459], [3.762893, 6.271886, 1.771047], [7.447071, 5.071335, 3.391386], [5.004003, 0.089981, 3.41638], [4.937998, 2.559349, 3.633984], [5.044735, 5.088019, 3.443165], [2.631895, 0.192232, 3.445497], [5.107798, 0.637419, 12.39902], [4.552125, 4.02115, 12.465903], [1.586687, 0.098267, 12.422644], [3.651515, -1.330629, 12.620638], [8.081692, 4.444939, 12.47966], [4.370069, 5.765383, 10.747325], [6.321959, 4.29581, 10.775243], [3.361573, 0.310892, 10.754778], [5.322861, -1.143265, 10.764505], [4.815771, 2.301792, 10.717327], [3.61174, -1.38324, 9.017307], [8.033036, 4.53654, 8.989047], [5.081019, 0.561535, 8.998781], [4.613137, 4.025888, 9.056426], [1.627362, 0.106029, 8.989602], [5.299055, -1.144136, 7.275439], [7.325836, -2.562263, 7.099366], [4.379347, 5.720691, 7.350463], [6.34415, 4.280351, 7.241024], [3.28707, 0.314294, 7.206089], [4.573279, 4.119363, 5.534127], [1.212753, 1.357069, 5.042766], [3.861204, -1.437517, 5.356043], [8.231694, 4.041742, 5.310471], [4.983961, 0.715877, 5.623519], [2.541331, 5.256776, 5.91206]]}}], "run_times": ["r²SCAN equation of state in the DFT code (1 atoms): 30 s on 16 vCPUs (AMD EPYC).", "vibrations with the learned potential PET-OMat (108 atoms): 71 s on 16 vCPUs (AMD EPYC).", "search for sites, and vibrations, with the learned potential PET-OMat, 4 runs (88 to 108 atoms): 213 to 287 s each on 16 vCPUs (AMD EPYC, Intel Xeon).", "r²SCAN relaxation, 3 runs (100 to 108 atoms): 260 to 888 s each on 16 vCPUs (AMD EPYC).", "search for the boundary's structure with the learned potential PET-OMat, 3 runs (88 to 100 atoms): 43 to 80 s each on 16 vCPUs (AMD EPYC, Intel Xeon).", "r²SCAN relaxation, 11 runs (88 to 101 atoms): 182 to 2,932 s each on 60 vCPUs (AMD EPYC, Intel Xeon)."]}